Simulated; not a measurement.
{"material": "Cu in Ni at 600 K", "family": "solutes at the grain boundaries of a chip's metals", "design": {"metal": "Ni", "solute": "Cu", "kelvin": 600}, "subject": "A solute's segregation to high-angle grain boundaries of a metal", "method": "The DFT code: r²SCAN with PAW at 420 eV and Gaussian smearing of 0.2 eV, extrapolated to none, with spin where the host is Ni, and a starting spin on solutes that may keep one. One solute lies in a cube of 108 atoms, or at one of three high-angle boundaries in a periodic bicrystal of 88 to 100. The learned potential PET-OMat (or PET-MAD, for O and F in Ni) picks up to four sites at each, and DFT relaxes them. The boundaries' widths, the harmonic vibrations and the thermal expansion come from such a potential. White and Coghlan's isotherm combines the sites. Each energy is corrected, from DFT's stress, for the strain that the cell would release if the grain could swell or the boundary widen. The boundary's stiffness is the potential's.", "check_against_measurements": {"summary": "Fourteen pairs, eleven in Cu or Ni and one each in Al, Pt and Nb, were compared with tracer diffusion, Auger spectra, microanalysis and boundary energies (among them Divinski and co-workers' on Ag, Bi, Ge and Ni in Cu), whose methods can differ by 0.3 eV, and by 0.9 for Fe in Cu. The change between two solutes, which was tested only in Cu and Ni, was 0.28 eV off, against 0.46 for predicting no change (in Cu alone, 0.27 against 0.34), with 17 of 18 large changes in the right direction, and our values were on average 0.2 eV too strong, and up to 0.5, or 0.7 for Co in Nb, a metal that isn't offered because one of our boundaries in it is unsound. The measured values were about 0.6 of ours, so the error grows with the strength, and none stronger than −1.1 eV was checked outside Fe. In Fe, which isn't offered, ten pairs did worse than predicting no change (0.55 against 0.35). Six more pairs, whose measurements are probably only bounds, came out 0.2 to 0.7 eV stronger than those, and nothing checks a solute in Ag, the deepest site or the added volume. The clean boundaries' energies, which the reports print, failed a check against hot metals (0.92 J/m² in Cu, against 0.63).", "properties": {"free energy of segregation to the boundaries": {"bar": "missed, with an error in a change of 0.28 eV on the fourteen pairs that we picked after seeing the measurements and before calculating, which is just at the bar and beats the 0.46 of predicting no change, and of 0.47 eV, with 12 of 18 large changes in the right direction, under the rules as first written, where predicting no change gives 0.39", "least_change_taken_as_resolved": "0.55 eV"}}, "failed": {"a clean boundary's energy": "an error in a change of 0.60 in the logarithm, against a bar of 0.30 and 0.50 for predicting no change"}}, "limits": "Three ordered boundaries stand for a polycrystal's. The sites fill independently, so solutes neither attract nor repel one another, beyond their own images 7 to 10 Å away. Whether the solute would dissolve or precipitate isn't tested. A site is set aside if the boundary rebuilds around it and stays so without the solute. In the small cell one grain can slide about 1 Å towards a solute. Such sites are kept, and their number is rough. A solute with no preference comes out near −0.05 eV, since the sites that are counted can make several monolayers. A solute with spin starts from one state in each cell, and no lower one is sought. In test cells of non-magnetic metals, of which only Cu's had a grain boundary, other starts lowered none by more than 0.13 eV, except Co in Au (0.7 eV).", "values": [{"property": "volume that one dissolved atom adds", "value": 0.826, "unit": "Å³"}, {"property": "free energy of segregation to the boundaries", "value": -0.135, "unit": "eV"}, {"property": "segregation energy at the deepest site that was calculated", "value": -0.176, "unit": "eV"}], "free_energy_of_segregation_eV_by_kelvin": {"400": -0.125, "500": -0.129, "600": -0.135, "700": -0.142, "800": -0.149, "900": -0.156}, "report": "Ni is fcc here, with a = 3.478 Å and a bulk modulus of 220 GPa, and is ferromagnetic, with 0.80 µB an atom.\nIn the grain, Cu (in place of one Ni, 12 neighbours at 2.47 Å and the next at 3.47) changes the volume by +0.83 Å³, or +8% of one Ni atom's. The learned potential PET-OMat relaxed that cell, and r²SCAN's forces on it were too small to ask for a further step.\nThe energy to move one Cu from the grain to each site, without vibrations, so that a negative one attracts it. The learned potential PET-OMat picked and first relaxed these sites, and r²SCAN in the DFT code relaxed them further wherever its forces asked for that. A site's number names a place in that clean boundary, and is the same for every solute in this metal. Its count can take in other sites that are nearly alike.\n  Σ5(210) tilt, clean 1.42 J/m² at 0 K:\n    -0.15 eV, counted as 7.4 sites/nm² (in place of one Ni, 0.0 Å from site 3, 12 neighbours at 2.54–2.62 Å and the next at 3.48)\n    -0.09 eV, counted as 14.8 sites/nm² (in place of one Ni, 0.1 Å from site 2, 11 neighbours at 2.41–2.59 Å and the next at 3.23)\n    -0.03 eV, counted as 14.8 sites/nm² (in place of one Ni, 0.0 Å from site 1, with like sites only 2.18 Å apart, 10 neighbours at 2.21–2.60 Å and the next at 3.35)\n  Σ9(221) tilt, clean 1.30 J/m² at 0 K:\n    -0.06 eV, counted as 11.0 sites/nm² (in place of one Ni, 0.0 Å from site 2, with like sites only 2.46 Å apart, 10 neighbours at 2.31–2.52 Å and the next at 2.93)\n    -0.06 eV, counted as 11.0 sites/nm² (in place of one Ni, 0.0 Å from site 3, with like sites only 2.46 Å apart, 11 neighbours at 2.43–2.53 Å and the next at 2.95)\n    -0.02 eV, counted as 11.0 sites/nm² (in place of one Ni, 0.0 Å from site 4, with like sites only 2.46 Å apart, 11 neighbours at 2.42–2.51 Å and the next at 3.40)\n  Σ5(100) twist, clean 1.24 J/m² at 0 K:\n    -0.18 eV, counted as 6.6 sites/nm² (in place of one Ni, 0.0 Å from site 2, 12 neighbours at 2.54–2.57 Å and the next at 3.44)\n    -0.11 eV, counted as 26.4 sites/nm² (in place of one Ni, 0.1 Å from site 1, with like sites only 2.27 Å apart, 10 neighbours at 2.30–2.56 Å and the next at 3.04)\n    -0.00 eV, counted as 33.1 sites/nm² (in place of one Ni, 0.0 Å from site 3, with like sites only 2.43 Å apart, 12 neighbours at 2.42–2.57 Å and the next at 3.42)\nTo the three boundaries together, at 600 K and a quarter of a monolayer, the free energy of segregation is -0.14 eV. It would be -0.14 without the vibrations and thermal expansion, which are the learned potential's, on the structures that it relaxed.", "cells": [{"cell": "clean grain", "dft_version": "0.2.0", "k_mesh": [6, 6, 6], "energy_eV": -631290.782181443, "stress_GPa": [[-0.0694, 0.0, 0.0], [0.0, -0.0694, -0.0], [0.0, -0.0, -0.0694]], "total_site_moment_bohr_magnetons": 86.29, "start_made_by": "the ideal lattice", "start_angstrom": {"symbols": ["Ni", "Ni", "Ni", "Ni", "Ni", "Ni", "Ni", "Ni", "Ni", "Ni", "Ni", "Ni", "Ni", "Ni", "Ni", "Ni", "Ni", "Ni", "Ni", "Ni", "Ni", "Ni", "Ni", "Ni", "Ni", "Ni", "Ni", "Ni", "Ni", "Ni", "Ni", "Ni", "Ni", "Ni", "Ni", "Ni", "Ni", "Ni", "Ni", "Ni", "Ni", "Ni", "Ni", "Ni", "Ni", "Ni", "Ni", "Ni", "Ni", "Ni", "Ni", "Ni", "Ni", "Ni", "Ni", "Ni", "Ni", "Ni", "Ni", "Ni", "Ni", "Ni", "Ni", "Ni", "Ni", "Ni", "Ni", "Ni", "Ni", "Ni", "Ni", "Ni", "Ni", "Ni", "Ni", "Ni", "Ni", "Ni", "Ni", "Ni", "Ni", "Ni", "Ni", "Ni", "Ni", "Ni", "Ni", "Ni", "Ni", "Ni", "Ni", "Ni", "Ni", "Ni", "Ni", "Ni", "Ni", "Ni", "Ni", "Ni", "Ni", "Ni", "Ni", "Ni", "Ni", "Ni", "Ni", "Ni"], "cell": [[10.4352, 0.0, 0.0], [0.0, 10.4352, 0.0], [0.0, 0.0, 10.4352]], "positions": [[0.0, 0.0, 0.0], [0.0, 1.7392, 1.7392], [1.7392, 0.0, 1.7392], [1.7392, 1.7392, 0.0], [0.0, 0.0, 3.4784], [0.0, 1.7392, 5.2176], [1.7392, 0.0, 5.2176], [1.7392, 1.7392, 3.4784], [0.0, 0.0, 6.9568], [0.0, 1.7392, 8.696], [1.7392, 0.0, 8.696], [1.7392, 1.7392, 6.9568], [0.0, 3.4784, 0.0], [0.0, 5.2176, 1.7392], [1.7392, 3.4784, 1.7392], [1.7392, 5.2176, 0.0], [0.0, 3.4784, 3.4784], [0.0, 5.2176, 5.2176], [1.7392, 3.4784, 5.2176], [1.7392, 5.2176, 3.4784], [0.0, 3.4784, 6.9568], [0.0, 5.2176, 8.696], [1.7392, 3.4784, 8.696], [1.7392, 5.2176, 6.9568], [0.0, 6.9568, 0.0], [0.0, 8.696, 1.7392], [1.7392, 6.9568, 1.7392], [1.7392, 8.696, 0.0], [0.0, 6.9568, 3.4784], [0.0, 8.696, 5.2176], [1.7392, 6.9568, 5.2176], [1.7392, 8.696, 3.4784], [0.0, 6.9568, 6.9568], [0.0, 8.696, 8.696], [1.7392, 6.9568, 8.696], [1.7392, 8.696, 6.9568], [3.4784, 0.0, 0.0], [3.4784, 1.7392, 1.7392], [5.2176, 0.0, 1.7392], [5.2176, 1.7392, 0.0], [3.4784, 0.0, 3.4784], [3.4784, 1.7392, 5.2176], [5.2176, 0.0, 5.2176], [5.2176, 1.7392, 3.4784], [3.4784, 0.0, 6.9568], [3.4784, 1.7392, 8.696], [5.2176, 0.0, 8.696], [5.2176, 1.7392, 6.9568], [3.4784, 3.4784, 0.0], [3.4784, 5.2176, 1.7392], [5.2176, 3.4784, 1.7392], [5.2176, 5.2176, 0.0], [3.4784, 3.4784, 3.4784], [3.4784, 5.2176, 5.2176], [5.2176, 3.4784, 5.2176], [5.2176, 5.2176, 3.4784], [3.4784, 3.4784, 6.9568], [3.4784, 5.2176, 8.696], [5.2176, 3.4784, 8.696], [5.2176, 5.2176, 6.9568], [3.4784, 6.9568, 0.0], [3.4784, 8.696, 1.7392], [5.2176, 6.9568, 1.7392], [5.2176, 8.696, 0.0], [3.4784, 6.9568, 3.4784], [3.4784, 8.696, 5.2176], [5.2176, 6.9568, 5.2176], [5.2176, 8.696, 3.4784], [3.4784, 6.9568, 6.9568], [3.4784, 8.696, 8.696], [5.2176, 6.9568, 8.696], [5.2176, 8.696, 6.9568], [6.9568, 0.0, 0.0], [6.9568, 1.7392, 1.7392], [8.696, 0.0, 1.7392], [8.696, 1.7392, 0.0], [6.9568, 0.0, 3.4784], [6.9568, 1.7392, 5.2176], [8.696, 0.0, 5.2176], [8.696, 1.7392, 3.4784], [6.9568, 0.0, 6.9568], [6.9568, 1.7392, 8.696], [8.696, 0.0, 8.696], [8.696, 1.7392, 6.9568], [6.9568, 3.4784, 0.0], [6.9568, 5.2176, 1.7392], [8.696, 3.4784, 1.7392], [8.696, 5.2176, 0.0], [6.9568, 3.4784, 3.4784], [6.9568, 5.2176, 5.2176], [8.696, 3.4784, 5.2176], [8.696, 5.2176, 3.4784], [6.9568, 3.4784, 6.9568], [6.9568, 5.2176, 8.696], [8.696, 3.4784, 8.696], [8.696, 5.2176, 6.9568], [6.9568, 6.9568, 0.0], [6.9568, 8.696, 1.7392], [8.696, 6.9568, 1.7392], [8.696, 8.696, 0.0], [6.9568, 6.9568, 3.4784], [6.9568, 8.696, 5.2176], [8.696, 6.9568, 5.2176], [8.696, 8.696, 3.4784], [6.9568, 6.9568, 6.9568], [6.9568, 8.696, 8.696], [8.696, 6.9568, 8.696], [8.696, 8.696, 6.9568]]}, "relaxed_by_dft_angstrom": {"symbols": ["Ni", "Ni", "Ni", "Ni", "Ni", "Ni", "Ni", "Ni", "Ni", "Ni", "Ni", "Ni", "Ni", "Ni", "Ni", "Ni", "Ni", "Ni", "Ni", "Ni", "Ni", "Ni", "Ni", "Ni", "Ni", "Ni", "Ni", "Ni", "Ni", "Ni", "Ni", "Ni", "Ni", "Ni", "Ni", "Ni", "Ni", "Ni", "Ni", "Ni", "Ni", "Ni", "Ni", "Ni", "Ni", "Ni", "Ni", "Ni", "Ni", "Ni", "Ni", "Ni", "Ni", "Ni", "Ni", "Ni", "Ni", "Ni", "Ni", "Ni", "Ni", "Ni", "Ni", "Ni", "Ni", "Ni", "Ni", "Ni", "Ni", "Ni", "Ni", "Ni", "Ni", "Ni", "Ni", "Ni", "Ni", "Ni", "Ni", "Ni", "Ni", "Ni", "Ni", "Ni", "Ni", "Ni", "Ni", "Ni", "Ni", "Ni", "Ni", "Ni", "Ni", "Ni", "Ni", "Ni", "Ni", "Ni", "Ni", "Ni", "Ni", "Ni", "Ni", "Ni", "Ni", "Ni", "Ni", "Ni"], "cell": [[10.4352, 0.0, 0.0], [0.0, 10.4352, 0.0], [0.0, 0.0, 10.4352]], "positions": [[-0.0, -0.0, -0.0], [-0.0, 1.7392, 1.7392], [1.7392, -0.0, 1.7392], [1.7392, 1.7392, -0.0], [-0.0, -0.0, 3.4784], [-0.0, 1.7392, 5.2176], [1.7392, -0.0, 5.2176], [1.7392, 1.7392, 3.4784], [-0.0, -0.0, 6.9568], [-0.0, 1.7392, 8.696], [1.7392, -0.0, 8.696], [1.7392, 1.7392, 6.9568], [-0.0, 3.4784, -0.0], [-0.0, 5.2176, 1.7392], [1.7392, 3.4784, 1.7392], [1.7392, 5.2176, -0.0], [-0.0, 3.4784, 3.4784], [-0.0, 5.2176, 5.2176], [1.7392, 3.4784, 5.2176], [1.7392, 5.2176, 3.4784], [-0.0, 3.4784, 6.9568], [-0.0, 5.2176, 8.696], [1.7392, 3.4784, 8.696], [1.7392, 5.2176, 6.9568], [-0.0, 6.9568, -0.0], [-0.0, 8.696, 1.7392], [1.7392, 6.9568, 1.7392], [1.7392, 8.696, -0.0], [-0.0, 6.9568, 3.4784], [-0.0, 8.696, 5.2176], [1.7392, 6.9568, 5.2176], [1.7392, 8.696, 3.4784], [-0.0, 6.9568, 6.9568], [-0.0, 8.696, 8.696], [1.7392, 6.9568, 8.696], [1.7392, 8.696, 6.9568], [3.4784, -0.0, -0.0], [3.4784, 1.7392, 1.7392], [5.2176, -0.0, 1.7392], [5.2176, 1.7392, -0.0], [3.4784, -0.0, 3.4784], [3.4784, 1.7392, 5.2176], [5.2176, -0.0, 5.2176], [5.2176, 1.7392, 3.4784], [3.4784, -0.0, 6.9568], [3.4784, 1.7392, 8.696], [5.2176, -0.0, 8.696], [5.2176, 1.7392, 6.9568], [3.4784, 3.4784, -0.0], [3.4784, 5.2176, 1.7392], [5.2176, 3.4784, 1.7392], [5.2176, 5.2176, -0.0], [3.4784, 3.4784, 3.4784], [3.4784, 5.2176, 5.2176], [5.2176, 3.4784, 5.2176], [5.2176, 5.2176, 3.4784], [3.4784, 3.4784, 6.9568], [3.4784, 5.2176, 8.696], [5.2176, 3.4784, 8.696], [5.2176, 5.2176, 6.9568], [3.4784, 6.9568, -0.0], [3.4784, 8.696, 1.7392], [5.2176, 6.9568, 1.7392], [5.2176, 8.696, -0.0], [3.4784, 6.9568, 3.4784], [3.4784, 8.696, 5.2176], [5.2176, 6.9568, 5.2176], [5.2176, 8.696, 3.4784], [3.4784, 6.9568, 6.9568], [3.4784, 8.696, 8.696], [5.2176, 6.9568, 8.696], [5.2176, 8.696, 6.9568], [6.9568, -0.0, -0.0], [6.9568, 1.7392, 1.7392], [8.696, -0.0, 1.7392], [8.696, 1.7392, -0.0], [6.9568, -0.0, 3.4784], [6.9568, 1.7392, 5.2176], [8.696, -0.0, 5.2176], [8.696, 1.7392, 3.4784], [6.9568, -0.0, 6.9568], [6.9568, 1.7392, 8.696], [8.696, -0.0, 8.696], [8.696, 1.7392, 6.9568], [6.9568, 3.4784, -0.0], [6.9568, 5.2176, 1.7392], [8.696, 3.4784, 1.7392], [8.696, 5.2176, -0.0], [6.9568, 3.4784, 3.4784], [6.9568, 5.2176, 5.2176], [8.696, 3.4784, 5.2176], [8.696, 5.2176, 3.4784], [6.9568, 3.4784, 6.9568], [6.9568, 5.2176, 8.696], [8.696, 3.4784, 8.696], [8.696, 5.2176, 6.9568], [6.9568, 6.9568, -0.0], [6.9568, 8.696, 1.7392], [8.696, 6.9568, 1.7392], [8.696, 8.696, -0.0], [6.9568, 6.9568, 3.4784], [6.9568, 8.696, 5.2176], [8.696, 6.9568, 5.2176], [8.696, 8.696, 3.4784], [6.9568, 6.9568, 6.9568], [6.9568, 8.696, 8.696], [8.696, 6.9568, 8.696], [8.696, 8.696, 6.9568]]}}, {"cell": "grain with one Cu", "site": "in place of one Ni, 12 neighbours at 2.47 Å and the next at 3.47", "energy_from_the_grain_eV": 0.0, "dft_version": "0.2.0", "k_mesh": [6, 6, 6], "energy_eV": -632076.5191195774, "stress_GPa": [[-0.2295, -0.0, 0.0], [-0.0, -0.2295, -0.0], [0.0, -0.0, -0.2295]], "total_site_moment_bohr_magnetons": 85.09, "start_made_by": "relaxation in the learned potential PET-OMat", "start_angstrom": {"symbols": ["Cu", "Ni", "Ni", "Ni", "Ni", "Ni", "Ni", "Ni", "Ni", "Ni", "Ni", "Ni", "Ni", "Ni", "Ni", "Ni", "Ni", "Ni", "Ni", "Ni", "Ni", "Ni", "Ni", "Ni", "Ni", "Ni", "Ni", "Ni", "Ni", "Ni", "Ni", "Ni", "Ni", "Ni", "Ni", "Ni", "Ni", "Ni", "Ni", "Ni", "Ni", "Ni", "Ni", "Ni", "Ni", "Ni", "Ni", "Ni", "Ni", "Ni", "Ni", "Ni", "Ni", "Ni", "Ni", "Ni", "Ni", "Ni", "Ni", "Ni", "Ni", "Ni", "Ni", "Ni", "Ni", "Ni", "Ni", "Ni", "Ni", "Ni", "Ni", "Ni", "Ni", "Ni", "Ni", "Ni", "Ni", "Ni", "Ni", "Ni", "Ni", "Ni", "Ni", "Ni", "Ni", "Ni", "Ni", "Ni", "Ni", "Ni", "Ni", "Ni", "Ni", "Ni", "Ni", "Ni", "Ni", "Ni", "Ni", "Ni", "Ni", "Ni", "Ni", "Ni", "Ni", "Ni", "Ni", "Ni"], "cell": [[10.4352, 0.0, 0.0], [0.0, 10.4352, 0.0], [0.0, 0.0, 10.4352]], "positions": [[0.001142, 0.002503, 0.005775], [0.001142, 1.751034, 1.754306], [1.749672, 0.002503, 1.754306], [1.749672, 1.751034, 0.005775], [0.001142, 0.002503, 3.480004], [0.001142, 1.741359, 5.223375], [1.739997, 0.002503, 5.223375], [1.741221, 1.742582, 3.485395], [0.001142, 0.002503, 6.966746], [0.001142, 1.751034, 8.692445], [1.749672, 0.002503, 8.692445], [1.741221, 1.742582, 6.961355], [0.001142, 3.476732, 0.005775], [0.001142, 5.220103, 1.74463], [1.741221, 3.482123, 1.745854], [1.739997, 5.220103, 0.005775], [0.001142, 3.484642, 3.487914], [0.001142, 5.220103, 5.223375], [1.741671, 3.481386, 5.223375], [1.741671, 5.220103, 3.484658], [0.001142, 3.484642, 6.958837], [0.001142, 5.220103, 8.70212], [1.741221, 3.482123, 8.700896], [1.741671, 5.220103, 6.962092], [0.001142, 6.963475, 0.005775], [0.001142, 8.689173, 1.754306], [1.741221, 6.958084, 1.745854], [1.749672, 8.689173, 0.005775], [0.001142, 6.955565, 3.487914], [0.001142, 8.698848, 5.223375], [1.741671, 6.95882, 5.223375], [1.741221, 8.697624, 3.485395], [0.001142, 6.955565, 6.958837], [0.001142, 8.689173, 8.692445], [1.741221, 6.958084, 8.700896], [1.741221, 8.697624, 6.961355], [3.47537, 0.002503, 0.005775], [3.480761, 1.742582, 1.745854], [5.218742, 0.002503, 1.74463], [5.218742, 1.741359, 0.005775], [3.48328, 0.002503, 3.487914], [3.480025, 1.743032, 5.223375], [5.218742, 0.002503, 5.223375], [5.218742, 1.743032, 3.484658], [3.48328, 0.002503, 6.958837], [3.480761, 1.742582, 8.700896], [5.218742, 0.002503, 8.70212], [5.218742, 1.743032, 6.962092], [3.48328, 3.484642, 0.005775], [3.480025, 5.220103, 1.746304], [5.218742, 3.481386, 1.746304], [5.218742, 5.220103, 0.005775], [3.479598, 3.48096, 3.484232], [3.480229, 5.220103, 5.223375], [5.218742, 3.481591, 5.223375], [5.218742, 5.220103, 3.484863], [3.479598, 3.48096, 6.962518], [3.480025, 5.220103, 8.700446], [5.218742, 3.481386, 8.700446], [5.218742, 5.220103, 6.961887], [3.48328, 6.955565, 0.005775], [3.480761, 8.697624, 1.745854], [5.218742, 6.95882, 1.746304], [5.218742, 8.698848, 0.005775], [3.479598, 6.959246, 3.484232], [3.480025, 8.697174, 5.223375], [5.218742, 6.958616, 5.223375], [5.218742, 8.697174, 3.484658], [3.479598, 6.959246, 6.962518], [3.480761, 8.697624, 8.700896], [5.218742, 6.95882, 8.700446], [5.218742, 8.697174, 6.962092], [6.962113, 0.002503, 0.005775], [6.956722, 1.742582, 1.745854], [8.687811, 0.002503, 1.754306], [8.687811, 1.751034, 0.005775], [6.954203, 0.002503, 3.487914], [6.957458, 1.743032, 5.223375], [8.697486, 0.002503, 5.223375], [8.696263, 1.742582, 3.485395], [6.954203, 0.002503, 6.958837], [6.956722, 1.742582, 8.700896], [8.687811, 0.002503, 8.692445], [8.696263, 1.742582, 6.961355], [6.954203, 3.484642, 0.005775], [6.957458, 5.220103, 1.746304], [8.696263, 3.482123, 1.745854], [8.697486, 5.220103, 0.005775], [6.957885, 3.48096, 3.484232], [6.957254, 5.220103, 5.223375], [8.695812, 3.481386, 5.223375], [8.695812, 5.220103, 3.484658], [6.957885, 3.48096, 6.962518], [6.957458, 5.220103, 8.700446], [8.696263, 3.482123, 8.700896], [8.695812, 5.220103, 6.962092], [6.954203, 6.955565, 0.005775], [6.956722, 8.697624, 1.745854], [8.696263, 6.958084, 1.745854], [8.687811, 8.689173, 0.005775], [6.957885, 6.959246, 3.484232], [6.957458, 8.697174, 5.223375], [8.695812, 6.95882, 5.223375], [8.696263, 8.697624, 3.485395], [6.957885, 6.959246, 6.962518], [6.956722, 8.697624, 8.700896], [8.696263, 6.958084, 8.700896], [8.696263, 8.697624, 6.961355]]}, "relaxed_by_dft_angstrom": {"symbols": ["Cu", "Ni", "Ni", "Ni", "Ni", "Ni", "Ni", "Ni", "Ni", "Ni", "Ni", "Ni", "Ni", "Ni", "Ni", "Ni", "Ni", "Ni", "Ni", "Ni", "Ni", "Ni", "Ni", "Ni", "Ni", "Ni", "Ni", "Ni", "Ni", "Ni", "Ni", "Ni", "Ni", "Ni", "Ni", "Ni", "Ni", "Ni", "Ni", "Ni", "Ni", "Ni", "Ni", "Ni", "Ni", "Ni", "Ni", "Ni", "Ni", "Ni", "Ni", "Ni", "Ni", "Ni", "Ni", "Ni", "Ni", "Ni", "Ni", "Ni", "Ni", "Ni", "Ni", "Ni", "Ni", "Ni", "Ni", "Ni", "Ni", "Ni", "Ni", "Ni", "Ni", "Ni", "Ni", "Ni", "Ni", "Ni", "Ni", "Ni", "Ni", "Ni", "Ni", "Ni", "Ni", "Ni", "Ni", "Ni", "Ni", "Ni", "Ni", "Ni", "Ni", "Ni", "Ni", "Ni", "Ni", "Ni", "Ni", "Ni", "Ni", "Ni", "Ni", "Ni", "Ni", "Ni", "Ni", "Ni"], "cell": [[10.4352, 0.0, 0.0], [0.0, 10.4352, 0.0], [0.0, 0.0, 10.4352]], "positions": [[0.001142, 0.002503, 0.005775], [0.001142, 1.751034, 1.754306], [1.749672, 0.002503, 1.754306], [1.749672, 1.751034, 0.005775], [0.001142, 0.002503, 3.480004], [0.001142, 1.741358, 5.223375], [1.739997, 0.002503, 5.223375], [1.741221, 1.742582, 3.485395], [0.001142, 0.002503, 6.966746], [0.001142, 1.751034, 8.692445], [1.749672, 0.002503, 8.692445], [1.741221, 1.742582, 6.961355], [0.001142, 3.476732, 0.005775], [0.001142, 5.220103, 1.74463], [1.741221, 3.482123, 1.745854], [1.739997, 5.220103, 0.005775], [0.001142, 3.484642, 3.487914], [0.001142, 5.220103, 5.223375], [1.741671, 3.481386, 5.223375], [1.741671, 5.220103, 3.484658], [0.001142, 3.484642, 6.958837], [0.001142, 5.220103, 8.70212], [1.741221, 3.482123, 8.700896], [1.741671, 5.220103, 6.962092], [0.001142, 6.963474, 0.005775], [0.001142, 8.689173, 1.754306], [1.741221, 6.958083, 1.745854], [1.749672, 8.689173, 0.005775], [0.001142, 6.955565, 3.487914], [0.001142, 8.698848, 5.223375], [1.741671, 6.95882, 5.223375], [1.741221, 8.697624, 3.485395], [0.001142, 6.955565, 6.958837], [0.001142, 8.689173, 8.692445], [1.741221, 6.958083, 8.700896], [1.741221, 8.697624, 6.961355], [3.47537, 0.002503, 0.005775], [3.480761, 1.742582, 1.745854], [5.218742, 0.002503, 1.74463], [5.218742, 1.741358, 0.005775], [3.48328, 0.002503, 3.487914], [3.480025, 1.743032, 5.223375], [5.218742, 0.002503, 5.223375], [5.218742, 1.743032, 3.484658], [3.48328, 0.002503, 6.958837], [3.480761, 1.742582, 8.700896], [5.218742, 0.002503, 8.70212], [5.218742, 1.743032, 6.962092], [3.48328, 3.484642, 0.005775], [3.480025, 5.220103, 1.746304], [5.218742, 3.481386, 1.746304], [5.218742, 5.220103, 0.005775], [3.479599, 3.48096, 3.484232], [3.480229, 5.220103, 5.223375], [5.218742, 3.481591, 5.223375], [5.218742, 5.220103, 3.484863], [3.479599, 3.48096, 6.962518], [3.480025, 5.220103, 8.700446], [5.218742, 3.481386, 8.700446], [5.218742, 5.220103, 6.961887], [3.48328, 6.955565, 0.005775], [3.480761, 8.697624, 1.745854], [5.218742, 6.95882, 1.746304], [5.218742, 8.698848, 0.005775], [3.479599, 6.959246, 3.484232], [3.480025, 8.697174, 5.223375], [5.218742, 6.958615, 5.223375], [5.218742, 8.697174, 3.484658], [3.479599, 6.959246, 6.962518], [3.480761, 8.697624, 8.700896], [5.218742, 6.95882, 8.700446], [5.218742, 8.697174, 6.962092], [6.962113, 0.002503, 0.005775], [6.956722, 1.742582, 1.745854], [8.687811, 0.002503, 1.754306], [8.687811, 1.751034, 0.005775], [6.954203, 0.002503, 3.487914], [6.957459, 1.743032, 5.223375], [8.697486, 0.002503, 5.223375], [8.696263, 1.742582, 3.485395], [6.954203, 0.002503, 6.958837], [6.956722, 1.742582, 8.700896], [8.687811, 0.002503, 8.692445], [8.696263, 1.742582, 6.961355], [6.954203, 3.484642, 0.005775], [6.957459, 5.220103, 1.746304], [8.696263, 3.482123, 1.745854], [8.697486, 5.220103, 0.005775], [6.957885, 3.48096, 3.484232], [6.957254, 5.220103, 5.223375], [8.695813, 3.481386, 5.223375], [8.695813, 5.220103, 3.484658], [6.957885, 3.48096, 6.962518], [6.957459, 5.220103, 8.700446], [8.696263, 3.482123, 8.700896], [8.695813, 5.220103, 6.962092], [6.954203, 6.955565, 0.005775], [6.956722, 8.697624, 1.745854], [8.696263, 6.958083, 1.745854], [8.687811, 8.689173, 0.005775], [6.957885, 6.959246, 3.484232], [6.957459, 8.697174, 5.223375], [8.695813, 6.95882, 5.223375], [8.696263, 8.697624, 3.485395], [6.957885, 6.959246, 6.962518], [6.956722, 8.697624, 8.700896], [8.696263, 6.958083, 8.700896], [8.696263, 8.697624, 6.961355]]}}, {"cell": "clean Σ5(210) tilt boundary", "dft_version": "0.2.0", "k_mesh": [5, 4, 2], "energy_eV": -514375.4687607335, "stress_GPa": [[2.1371, 0.0001, -0.1348], [0.0001, 3.2277, -0.0637], [-0.1348, -0.0637, -0.5934]], "total_site_moment_bohr_magnetons": 72.12, "start_made_by": "relaxation in the learned potential PET-OMat", "start_angstrom": {"symbols": ["Ni", "Ni", "Ni", "Ni", "Ni", "Ni", "Ni", "Ni", "Ni", "Ni", "Ni", "Ni", "Ni", "Ni", "Ni", "Ni", "Ni", "Ni", "Ni", "Ni", "Ni", "Ni", "Ni", "Ni", "Ni", "Ni", "Ni", "Ni", "Ni", "Ni", "Ni", "Ni", "Ni", "Ni", "Ni", "Ni", "Ni", "Ni", "Ni", "Ni", "Ni", "Ni", "Ni", "Ni", "Ni", "Ni", "Ni", "Ni", "Ni", "Ni", "Ni", "Ni", "Ni", "Ni", "Ni", "Ni", "Ni", "Ni", "Ni", "Ni", "Ni", "Ni", "Ni", "Ni", "Ni", "Ni", "Ni", "Ni", "Ni", "Ni", "Ni", "Ni", "Ni", "Ni", "Ni", "Ni", "Ni", "Ni", "Ni", "Ni", "Ni", "Ni", "Ni", "Ni", "Ni", "Ni", "Ni", "Ni"], "cell": [[6.9568, 0.0, 0.0], [0.0, 7.777939, -0.0], [-0.028987, 1.490772, 17.769768]], "positions": [[1.725689, 1.976491, 14.00694], [3.465594, 3.524766, 14.529342], [1.725414, 5.067471, 15.390601], [1.724205, 2.766764, 16.230009], [3.46329, 4.294978, 16.908952], [6.940482, 1.99427, 17.748361], [1.750888, 2.046204, 0.839851], [3.490792, 3.594479, 1.362253], [3.485547, 1.214253, 2.464736], [1.741833, 2.018969, 4.109696], [1.741341, 7.460923, 3.548519], [6.948535, 8.245686, 12.904457], [1.735941, 1.999016, 11.820674], [3.474649, 3.552001, 11.259497], [3.475516, 1.204352, 10.425096], [1.737266, 2.798121, 9.601908], [1.737673, 8.230225, 8.861344], [3.477462, 2.002513, 8.084547], [1.73902, 3.568457, 7.284646], [1.739609, 1.229714, 6.507849], [3.479215, 2.772849, 5.767285], [3.480165, 0.477648, 4.944097], [3.464889, 5.86546, 14.00694], [5.204794, 7.413736, 14.529342], [3.464614, 8.956441, 15.390601], [3.463405, 6.655733, 16.230009], [5.20249, 8.183947, 16.908952], [1.722882, 5.88324, 17.748361], [3.490088, 5.935173, 0.839851], [5.229992, 7.483448, 1.362253], [5.224747, 5.103223, 2.464736], [3.481033, 5.907939, 4.109696], [3.480541, 3.571954, 3.548519], [1.730935, 4.356716, 12.904457], [3.475141, 5.887986, 11.820674], [5.213849, 7.44097, 11.259497], [5.214716, 5.093322, 10.425096], [3.476466, 6.68709, 9.601908], [3.476873, 4.341256, 8.861344], [5.216662, 5.891482, 8.084547], [3.47822, 7.457426, 7.284646], [3.478809, 5.118683, 6.507849], [5.218415, 6.661819, 5.767285], [5.219365, 4.366617, 4.944097], [5.204089, 1.976491, 14.00694], [6.943994, 3.524766, 14.529342], [5.203814, 5.067471, 15.390601], [5.202605, 2.766764, 16.230009], [6.94169, 4.294978, 16.908952], [3.462082, 1.99427, 17.748361], [5.229288, 2.046204, 0.839851], [6.969192, 3.594479, 1.362253], [6.963947, 1.214253, 2.464736], [5.220233, 2.018969, 4.109696], [5.219741, 7.460923, 3.548519], [3.470135, 8.245686, 12.904457], [5.214341, 1.999016, 11.820674], [6.953049, 3.552001, 11.259497], [6.953916, 1.204352, 10.425096], [5.215666, 2.798121, 9.601908], [5.216073, 8.230225, 8.861344], [6.955862, 2.002513, 8.084547], [5.21742, 3.568457, 7.284646], [5.218009, 1.229714, 6.507849], [6.957615, 2.772849, 5.767285], [6.958565, 0.477648, 4.944097], [6.943289, 5.86546, 14.00694], [1.726394, 7.413736, 14.529342], [6.943014, 8.956441, 15.390601], [6.941805, 6.655733, 16.230009], [1.72409, 8.183947, 16.908952], [5.201282, 5.88324, 17.748361], [6.968488, 5.935173, 0.839851], [1.751592, 7.483448, 1.362253], [1.746347, 5.103223, 2.464736], [6.959433, 5.907939, 4.109696], [6.958941, 3.571954, 3.548519], [5.209335, 4.356716, 12.904457], [6.953541, 5.887986, 11.820674], [1.735449, 7.44097, 11.259497], [1.736316, 5.093322, 10.425096], [6.954866, 6.68709, 9.601908], [6.955273, 4.341256, 8.861344], [1.738262, 5.891482, 8.084547], [6.95662, 7.457426, 7.284646], [6.957209, 5.118683, 6.507849], [1.740015, 6.661819, 5.767285], [1.740965, 4.366617, 4.944097]]}, "relaxed_by_dft_angstrom": {"symbols": ["Ni", "Ni", "Ni", "Ni", "Ni", "Ni", "Ni", "Ni", "Ni", "Ni", "Ni", "Ni", "Ni", "Ni", "Ni", "Ni", "Ni", "Ni", "Ni", "Ni", "Ni", "Ni", "Ni", "Ni", "Ni", "Ni", "Ni", "Ni", "Ni", "Ni", "Ni", "Ni", "Ni", "Ni", "Ni", "Ni", "Ni", "Ni", "Ni", "Ni", "Ni", "Ni", "Ni", "Ni", "Ni", "Ni", "Ni", "Ni", "Ni", "Ni", "Ni", "Ni", "Ni", "Ni", "Ni", "Ni", "Ni", "Ni", "Ni", "Ni", "Ni", "Ni", "Ni", "Ni", "Ni", "Ni", "Ni", "Ni", "Ni", "Ni", "Ni", "Ni", "Ni", "Ni", "Ni", "Ni", "Ni", "Ni", "Ni", "Ni", "Ni", "Ni", "Ni", "Ni", "Ni", "Ni", "Ni", "Ni"], "cell": [[6.9568, 0.0, 0.0], [0.0, 7.777939, 0.0], [-0.028987, 1.490772, 17.769768]], "positions": [[1.725985, 1.972552, 14.000252], [3.465675, 3.532944, 14.53777], [1.725301, 5.07047, 15.395501], [1.724402, 2.764962, 16.223142], [3.463093, 4.296779, 16.915819], [6.940594, 1.991271, 17.74346], [1.750807, 2.038026, 0.831423], [3.490496, 3.598417, 1.368941], [3.485881, 1.221099, 2.466996], [1.742325, 2.009432, 4.12137], [1.741879, 7.462393, 3.549347], [6.948201, 8.238841, 12.902197], [1.735403, 1.997546, 11.819846], [3.474157, 3.561537, 11.247823], [3.475233, 1.210341, 10.416541], [1.736974, 2.797215, 9.600503], [1.737571, 8.229402, 8.856808], [3.477402, 2.004237, 8.085435], [1.739079, 3.566733, 7.283758], [1.739711, 1.230537, 6.512385], [3.479508, 2.773755, 5.76869], [3.480449, 0.471659, 4.952652], [3.465185, 5.861522, 14.000252], [5.204875, 7.421913, 14.53777], [3.464501, 8.95944, 15.395501], [3.463602, 6.653932, 16.223142], [5.202293, 8.185749, 16.915819], [1.722994, 5.880241, 17.74346], [3.490007, 5.926995, 0.831423], [5.229696, 7.487387, 1.368941], [5.225081, 5.110068, 2.466996], [3.481525, 5.898402, 4.12137], [3.481079, 3.573424, 3.549347], [1.730601, 4.349871, 12.902197], [3.474603, 5.886515, 11.819846], [5.213357, 7.450507, 11.247823], [5.214433, 5.09931, 10.416541], [3.476174, 6.686184, 9.600503], [3.476771, 4.340433, 8.856808], [5.216602, 5.893207, 8.085435], [3.478279, 7.455702, 7.283758], [3.478911, 5.119506, 6.512385], [5.218708, 6.662724, 5.76869], [5.219649, 4.360629, 4.952652], [5.204385, 1.972552, 14.000252], [6.944075, 3.532944, 14.53777], [5.203701, 5.07047, 15.395501], [5.202802, 2.764962, 16.223142], [6.941493, 4.296779, 16.915819], [3.462194, 1.991271, 17.74346], [5.229207, 2.038026, 0.831423], [6.968896, 3.598417, 1.368941], [6.964281, 1.221099, 2.466996], [5.220725, 2.009432, 4.12137], [5.220279, 7.462393, 3.549347], [3.469801, 8.238841, 12.902197], [5.213803, 1.997546, 11.819846], [6.952557, 3.561537, 11.247823], [6.953633, 1.210341, 10.416541], [5.215374, 2.797215, 9.600503], [5.215971, 8.229402, 8.856808], [6.955802, 2.004237, 8.085435], [5.217479, 3.566733, 7.283758], [5.218111, 1.230537, 6.512385], [6.957908, 2.773755, 5.76869], [6.958849, 0.471659, 4.952652], [6.943585, 5.861522, 14.000252], [1.726475, 7.421913, 14.53777], [6.942901, 8.95944, 15.395501], [6.942002, 6.653932, 16.223142], [1.723893, 8.185749, 16.915819], [5.201394, 5.880241, 17.74346], [6.968407, 5.926995, 0.831423], [1.751296, 7.487387, 1.368941], [1.746681, 5.110068, 2.466996], [6.959925, 5.898402, 4.12137], [6.959479, 3.573424, 3.549347], [5.209001, 4.349871, 12.902197], [6.953003, 5.886515, 11.819846], [1.734957, 7.450507, 11.247823], [1.736033, 5.09931, 10.416541], [6.954574, 6.686184, 9.600503], [6.955171, 4.340433, 8.856808], [1.738202, 5.893207, 8.085435], [6.956679, 7.455702, 7.283758], [6.957311, 5.119506, 6.512385], [1.740308, 6.662724, 5.76869], [1.741249, 4.360629, 4.952652]]}}, {"cell": "Σ5(210) tilt boundary with one Cu", "site": "in place of one Ni, 0.0 Å from site 3, 12 neighbours at 2.54–2.62 Å and the next at 3.48", "energy_from_the_grain_eV": -0.153, "dft_version": "0.2.0", "k_mesh": [5, 4, 2], "energy_eV": -515161.3586216548, "stress_GPa": [[1.9324, -0.0, -0.1315], [-0.0, 2.9945, -0.0489], [-0.1315, -0.0489, -0.7888]], "total_site_moment_bohr_magnetons": 70.96, "start_made_by": "relaxation in the learned potential PET-OMat", "start_angstrom": {"symbols": ["Ni", "Ni", "Ni", "Ni", "Ni", "Ni", "Ni", "Ni", "Ni", "Ni", "Ni", "Ni", "Ni", "Ni", "Ni", "Ni", "Ni", "Ni", "Ni", "Ni", "Ni", "Ni", "Ni", "Ni", "Ni", "Ni", "Ni", "Ni", "Ni", "Ni", "Ni", "Ni", "Ni", "Ni", "Ni", "Ni", "Ni", "Ni", "Ni", "Ni", "Ni", "Ni", "Ni", "Ni", "Ni", "Ni", "Ni", "Ni", "Ni", "Ni", "Ni", "Ni", "Ni", "Ni", "Ni", "Cu", "Ni", "Ni", "Ni", "Ni", "Ni", "Ni", "Ni", "Ni", "Ni", "Ni", "Ni", "Ni", "Ni", "Ni", "Ni", "Ni", "Ni", "Ni", "Ni", "Ni", "Ni", "Ni", "Ni", "Ni", "Ni", "Ni", "Ni", "Ni", "Ni", "Ni", "Ni", "Ni"], "cell": [[6.9568, 0.0, 0.0], [0.0, 7.777939, 0.0], [-0.028987, 1.490772, 17.769768]], "positions": [[1.710663, 1.983113, 14.007361], [3.466023, 3.529982, 14.544453], [1.725484, 5.07481, 15.402978], [1.725409, 2.773163, 16.234487], [3.463752, 4.305903, 16.922418], [6.94113, 2.000544, 17.753346], [1.749727, 2.049247, 0.84304], [3.490244, 3.609113, 1.373499], [3.484986, 1.226054, 2.474493], [1.741746, 2.009348, 4.126235], [1.741653, 7.460619, 3.555947], [6.948236, 8.234192, 12.909123], [1.718844, 1.999876, 11.823742], [3.474177, 3.550448, 11.25523], [3.475347, 1.219121, 10.413368], [1.737361, 2.795531, 9.601101], [1.738342, 8.229617, 8.856325], [3.477271, 2.004983, 8.083716], [1.738783, 3.566696, 7.285869], [1.739082, 1.23029, 6.514542], [3.479266, 2.77377, 5.772119], [3.479823, 0.471489, 4.95785], [3.465323, 5.857253, 14.007223], [5.21089, 7.424392, 14.566732], [3.464792, 8.977409, 15.410657], [3.464234, 6.664197, 16.22681], [5.20135, 8.195586, 16.928413], [1.723903, 5.890103, 17.749349], [3.490486, 5.93697, 0.839337], [5.229609, 7.49912, 1.377423], [5.223454, 5.113572, 2.473629], [3.481214, 5.89788, 4.128457], [3.480058, 3.572887, 3.553501], [1.727557, 4.351127, 12.908568], [3.474237, 5.873477, 11.822164], [5.219402, 7.445209, 11.233002], [5.214319, 5.094808, 10.420396], [3.475934, 6.687292, 9.60746], [3.4766, 4.339144, 8.861475], [5.215976, 5.892478, 8.09057], [3.477928, 7.45445, 7.287933], [3.478718, 5.118767, 6.517439], [5.218219, 6.661707, 5.774185], [5.219273, 4.360484, 4.956364], [5.22013, 1.983418, 14.007378], [6.944413, 3.545963, 14.554814], [5.204297, 5.074619, 15.402763], [5.202981, 2.772977, 16.23483], [6.941897, 4.304648, 16.927874], [3.462761, 2.004638, 17.757213], [5.230735, 2.049317, 0.843603], [6.969316, 3.611807, 1.375321], [6.96473, 1.224605, 2.475059], [5.220218, 2.009408, 4.125722], [5.218601, 7.461118, 3.556104], [3.470246, 8.237142, 12.908513], [5.229341, 1.999758, 11.82367], [6.952544, 3.566296, 11.24336], [6.953653, 1.208154, 10.413403], [5.214524, 2.795681, 9.60117], [5.214854, 8.22949, 8.856429], [6.955556, 2.003299, 8.087209], [5.217221, 3.566873, 7.286005], [5.218128, 1.230119, 6.514437], [6.957458, 2.773508, 5.772518], [6.958499, 0.47125, 4.956723], [6.943577, 5.868884, 14.006029], [1.721044, 7.424331, 14.566031], [6.943175, 8.966348, 15.41061], [6.942319, 6.659539, 16.236155], [1.725786, 8.195417, 16.928039], [5.201472, 5.889698, 17.749664], [6.9684, 5.938084, 0.843246], [1.751651, 7.498773, 1.377034], [1.747771, 5.114288, 2.474138], [6.959261, 5.898341, 4.126097], [6.958607, 3.572574, 3.554056], [5.212105, 4.350121, 12.908456], [6.952786, 5.885164, 11.824517], [1.728978, 7.444937, 11.232794], [1.736199, 5.094358, 10.420589], [6.954454, 6.681508, 9.599264], [6.955145, 4.338533, 8.856396], [1.738275, 5.892229, 8.090481], [6.956384, 7.455162, 7.285814], [6.95696, 5.119322, 6.515439], [1.740177, 6.66171, 5.774179], [1.740765, 4.360732, 4.956391]]}, "relaxed_by_dft_angstrom": {"symbols": ["Ni", "Ni", "Ni", "Ni", "Ni", "Ni", "Ni", "Ni", "Ni", "Ni", "Ni", "Ni", "Ni", "Ni", "Ni", "Ni", "Ni", "Ni", "Ni", "Ni", "Ni", "Ni", "Ni", "Ni", "Ni", "Ni", "Ni", "Ni", "Ni", "Ni", "Ni", "Ni", "Ni", "Ni", "Ni", "Ni", "Ni", "Ni", "Ni", "Ni", "Ni", "Ni", "Ni", "Ni", "Ni", "Ni", "Ni", "Ni", "Ni", "Ni", "Ni", "Ni", "Ni", "Ni", "Ni", "Cu", "Ni", "Ni", "Ni", "Ni", "Ni", "Ni", "Ni", "Ni", "Ni", "Ni", "Ni", "Ni", "Ni", "Ni", "Ni", "Ni", "Ni", "Ni", "Ni", "Ni", "Ni", "Ni", "Ni", "Ni", "Ni", "Ni", "Ni", "Ni", "Ni", "Ni", "Ni", "Ni"], "cell": [[6.9568, 0.0, 0.0], [0.0, 7.777939, 0.0], [-0.028987, 1.490772, 17.769768]], "positions": [[1.710663, 1.983113, 14.007361], [3.466023, 3.529982, 14.544453], [1.725484, 5.07481, 15.402978], [1.725409, 2.773163, 16.234487], [3.463752, 4.305903, 16.922418], [6.94113, 2.000544, 17.753346], [1.749727, 2.049247, 0.84304], [3.490244, 3.609113, 1.373499], [3.484986, 1.226054, 2.474493], [1.741746, 2.009348, 4.126235], [1.741653, 7.460619, 3.555947], [6.948236, 8.234192, 12.909123], [1.718844, 1.999876, 11.823742], [3.474177, 3.550448, 11.25523], [3.475347, 1.219121, 10.413368], [1.737361, 2.795531, 9.601101], [1.738342, 8.229617, 8.856325], [3.477271, 2.004983, 8.083716], [1.738783, 3.566696, 7.285869], [1.739082, 1.23029, 6.514542], [3.479266, 2.77377, 5.772119], [3.479823, 0.471489, 4.95785], [3.465323, 5.857253, 14.007223], [5.21089, 7.424392, 14.566732], [3.464792, 8.977409, 15.410657], [3.464234, 6.664197, 16.22681], [5.20135, 8.195586, 16.928413], [1.723903, 5.890103, 17.749349], [3.490486, 5.93697, 0.839337], [5.229609, 7.49912, 1.377423], [5.223454, 5.113572, 2.473629], [3.481214, 5.89788, 4.128457], [3.480058, 3.572887, 3.553501], [1.727557, 4.351127, 12.908568], [3.474237, 5.873477, 11.822164], [5.219402, 7.445209, 11.233002], [5.214319, 5.094808, 10.420396], [3.475934, 6.687292, 9.60746], [3.4766, 4.339144, 8.861475], [5.215976, 5.892478, 8.09057], [3.477928, 7.45445, 7.287933], [3.478718, 5.118767, 6.517439], [5.218219, 6.661707, 5.774185], [5.219273, 4.360484, 4.956364], [5.22013, 1.983418, 14.007378], [6.944413, 3.545963, 14.554814], [5.204297, 5.074619, 15.402763], [5.202981, 2.772977, 16.23483], [6.941897, 4.304648, 16.927874], [3.462761, 2.004638, 17.757213], [5.230735, 2.049317, 0.843603], [6.969316, 3.611807, 1.375321], [6.96473, 1.224605, 2.475059], [5.220218, 2.009408, 4.125722], [5.218601, 7.461118, 3.556104], [3.470246, 8.237142, 12.908513], [5.229341, 1.999758, 11.82367], [6.952544, 3.566296, 11.24336], [6.953653, 1.208154, 10.413403], [5.214524, 2.795681, 9.60117], [5.214854, 8.22949, 8.856429], [6.955556, 2.003299, 8.087209], [5.217221, 3.566873, 7.286005], [5.218128, 1.230119, 6.514437], [6.957458, 2.773508, 5.772518], [6.958499, 0.47125, 4.956723], [6.943577, 5.868884, 14.006029], [1.721044, 7.424331, 14.566031], [6.943175, 8.966348, 15.41061], [6.942319, 6.659539, 16.236155], [1.725786, 8.195417, 16.928039], [5.201472, 5.889698, 17.749664], [6.9684, 5.938084, 0.843246], [1.751651, 7.498773, 1.377034], [1.747771, 5.114288, 2.474138], [6.959261, 5.898341, 4.126097], [6.958607, 3.572574, 3.554056], [5.212105, 4.350121, 12.908456], [6.952786, 5.885164, 11.824517], [1.728978, 7.444937, 11.232794], [1.736199, 5.094358, 10.420589], [6.954454, 6.681508, 9.599264], [6.955145, 4.338533, 8.856396], [1.738275, 5.892229, 8.090481], [6.956384, 7.455162, 7.285814], [6.95696, 5.119322, 6.515439], [1.740177, 6.66171, 5.774179], [1.740765, 4.360732, 4.956391]]}}, {"cell": "Σ5(210) tilt boundary with one Cu", "site": "in place of one Ni, 0.1 Å from site 2, 11 neighbours at 2.41–2.59 Å and the next at 3.23", "energy_from_the_grain_eV": -0.094, "dft_version": "0.2.0", "k_mesh": [5, 4, 2], "energy_eV": -515161.30006596405, "stress_GPa": [[1.9154, 0.0006, -0.1341], [0.0006, 3.0383, 0.0131], [-0.1341, 0.0131, -0.6319]], "total_site_moment_bohr_magnetons": 70.96, "start_made_by": "relaxation in the learned potential PET-OMat", "start_angstrom": {"symbols": ["Ni", "Cu", "Ni", "Ni", "Ni", "Ni", "Ni", "Ni", "Ni", "Ni", "Ni", "Ni", "Ni", "Ni", "Ni", "Ni", "Ni", "Ni", "Ni", "Ni", "Ni", "Ni", "Ni", "Ni", "Ni", "Ni", "Ni", "Ni", "Ni", "Ni", "Ni", "Ni", "Ni", "Ni", "Ni", "Ni", "Ni", "Ni", "Ni", "Ni", "Ni", "Ni", "Ni", "Ni", "Ni", "Ni", "Ni", "Ni", "Ni", "Ni", "Ni", "Ni", "Ni", "Ni", "Ni", "Ni", "Ni", "Ni", "Ni", "Ni", "Ni", "Ni", "Ni", "Ni", "Ni", "Ni", "Ni", "Ni", "Ni", "Ni", "Ni", "Ni", "Ni", "Ni", "Ni", "Ni", "Ni", "Ni", "Ni", "Ni", "Ni", "Ni", "Ni", "Ni", "Ni", "Ni", "Ni", "Ni"], "cell": [[6.9568, 0.0, 0.0], [0.0, 7.777939, 0.0], [-0.028987, 1.490772, 17.769768]], "positions": [[1.68954, 1.935531, 14.010568], [3.46656, 3.506469, 14.474275], [1.727919, 5.05941, 15.403671], [1.723196, 2.748377, 16.229994], [3.463028, 4.280113, 16.921798], [6.940593, 1.977796, 17.75641], [1.751636, 2.025272, 0.835071], [3.490426, 3.580949, 1.379019], [3.486136, 1.218481, 2.473381], [1.74301, 2.019529, 4.125835], [1.740856, 7.472572, 3.556574], [6.948013, 8.225337, 12.905063], [1.737984, 2.023286, 11.832189], [3.47447, 3.581131, 11.253741], [3.475634, 1.229868, 10.425572], [1.738203, 2.812843, 9.606038], [1.738043, 8.24552, 8.86379], [3.477437, 2.018702, 8.091853], [1.739445, 3.580422, 7.289253], [1.739634, 1.243571, 6.518367], [3.47936, 2.785412, 5.774707], [3.480441, 0.482506, 4.958957], [3.464229, 5.875874, 14.002787], [5.208854, 7.403695, 14.548699], [3.464248, 8.935975, 15.397562], [3.463433, 6.633348, 16.23314], [5.199194, 8.167966, 16.925903], [1.724383, 5.864065, 17.753547], [3.489618, 5.913101, 0.842197], [5.228994, 7.475868, 1.376237], [5.226304, 5.108967, 2.476172], [3.481084, 5.909081, 4.125312], [3.480659, 3.585336, 3.55724], [1.69799, 4.373585, 12.891674], [3.475039, 5.898054, 11.826838], [5.209731, 7.469266, 11.253528], [5.214689, 5.117563, 10.417933], [3.476269, 6.703658, 9.606835], [3.476882, 4.356817, 8.8609], [5.216612, 5.908791, 8.089861], [3.478314, 7.469885, 7.290026], [3.47878, 5.132903, 6.517164], [5.218575, 6.675035, 5.774532], [5.219863, 4.371851, 4.959272], [5.240308, 1.93395, 14.010598], [6.943298, 3.52402, 14.551688], [5.200336, 5.060025, 15.403517], [5.203771, 2.748414, 16.229478], [6.941324, 4.281924, 16.923033], [3.462281, 1.976808, 17.745393], [5.227981, 2.02518, 0.834598], [6.968383, 3.584364, 1.376421], [6.963509, 1.221088, 2.475557], [5.219594, 2.019437, 4.126192], [5.220264, 7.472098, 3.556552], [3.469912, 8.25358, 12.914616], [5.211902, 2.023128, 11.832007], [6.952941, 3.577274, 11.23685], [6.954183, 1.22662, 10.426989], [5.214421, 2.812736, 9.605865], [5.215894, 8.245591, 8.863683], [6.955941, 2.018627, 8.092812], [5.21717, 3.580422, 7.289173], [5.21807, 1.243641, 6.518493], [6.957793, 2.78535, 5.775503], [6.958675, 0.483329, 4.958871], [6.943438, 5.846841, 14.009304], [1.721926, 7.404476, 14.548785], [6.942822, 8.938995, 15.42369], [6.942233, 6.636595, 16.234516], [1.726955, 8.168046, 16.926206], [5.200108, 5.864312, 17.753321], [6.96831, 5.913705, 0.839997], [1.751326, 7.476093, 1.376406], [1.744937, 5.108328, 2.475796], [6.959856, 5.908266, 4.126287], [6.958908, 3.582502, 3.557216], [5.241793, 4.373838, 12.890716], [6.952946, 5.910085, 11.822401], [1.739131, 7.469332, 11.254262], [1.736692, 5.117949, 10.418161], [6.95473, 6.704232, 9.604538], [6.955387, 4.356728, 8.858656], [1.738442, 5.908922, 8.089881], [6.956731, 7.470177, 7.289315], [6.957322, 5.132874, 6.517287], [1.740154, 6.675048, 5.774466], [1.740836, 4.371623, 4.959277]]}, "relaxed_by_dft_angstrom": {"symbols": ["Ni", "Cu", "Ni", "Ni", "Ni", "Ni", "Ni", "Ni", "Ni", "Ni", "Ni", "Ni", "Ni", "Ni", "Ni", "Ni", "Ni", "Ni", "Ni", "Ni", "Ni", "Ni", "Ni", "Ni", "Ni", "Ni", "Ni", "Ni", "Ni", "Ni", "Ni", "Ni", "Ni", "Ni", "Ni", "Ni", "Ni", "Ni", "Ni", "Ni", "Ni", "Ni", "Ni", "Ni", "Ni", "Ni", "Ni", "Ni", "Ni", "Ni", "Ni", "Ni", "Ni", "Ni", "Ni", "Ni", "Ni", "Ni", "Ni", "Ni", "Ni", "Ni", "Ni", "Ni", "Ni", "Ni", "Ni", "Ni", "Ni", "Ni", "Ni", "Ni", "Ni", "Ni", "Ni", "Ni", "Ni", "Ni", "Ni", "Ni", "Ni", "Ni", "Ni", "Ni", "Ni", "Ni", "Ni", "Ni"], "cell": [[6.9568, 0.0, 0.0], [0.0, 7.777939, 0.0], [-0.028987, 1.490772, 17.769768]], "positions": [[1.689262, 1.942515, 14.011892], [3.465902, 3.505698, 14.478375], [1.730011, 5.060344, 15.399771], [1.722891, 2.748589, 16.23375], [3.462991, 4.28, 16.919634], [6.940367, 1.979949, 17.754975], [1.750675, 2.026471, 0.838102], [3.490331, 3.581669, 1.376727], [3.485672, 1.218134, 2.472752], [1.742723, 2.020012, 4.125099], [1.74143, 7.472569, 3.556784], [6.947956, 8.229006, 12.908056], [1.739702, 2.020393, 11.831898], [3.474306, 3.574615, 11.253446], [3.475163, 1.226314, 10.426349], [1.738203, 2.811043, 9.605669], [1.737868, 8.244329, 8.865049], [3.477392, 2.017051, 8.092147], [1.739401, 3.579994, 7.289303], [1.739738, 1.243246, 6.518317], [3.479475, 2.786194, 5.774528], [3.4804, 0.483338, 4.958588], [3.464871, 5.887201, 14.001802], [5.209629, 7.40951, 14.546447], [3.464379, 8.937438, 15.397871], [3.463428, 6.634895, 16.23398], [5.200316, 8.167349, 16.925643], [1.722881, 5.863972, 17.753032], [3.489869, 5.9139, 0.841196], [5.228596, 7.474562, 1.375975], [5.22582, 5.107423, 2.47496], [3.481481, 5.909443, 4.124243], [3.481062, 3.583571, 3.555707], [1.695618, 4.378642, 12.889257], [3.474809, 5.894625, 11.826387], [5.209887, 7.465003, 11.256293], [5.214174, 5.113764, 10.419968], [3.476121, 6.700685, 9.606643], [3.476724, 4.355845, 8.861687], [5.216866, 5.907708, 8.090661], [3.478275, 7.468921, 7.28994], [3.478909, 5.132467, 6.516713], [5.218753, 6.675318, 5.774484], [5.219574, 4.372321, 4.95828], [5.241337, 1.942188, 14.01189], [6.944001, 3.527027, 14.543815], [5.1988, 5.060524, 15.399423], [5.203897, 2.748605, 16.233595], [6.941261, 4.283812, 16.921424], [3.462063, 1.977849, 17.747415], [5.229013, 2.026476, 0.838156], [6.968767, 3.583038, 1.375306], [6.964083, 1.217983, 2.474882], [5.220183, 2.020028, 4.125063], [5.220719, 7.472625, 3.556796], [3.469878, 8.25044, 12.913919], [5.209707, 2.019994, 11.831528], [6.952627, 3.573321, 11.23888], [6.953788, 1.224623, 10.428713], [5.214171, 2.811005, 9.605565], [5.215675, 8.244355, 8.865046], [6.955811, 2.017572, 8.092407], [5.217124, 3.580001, 7.289311], [5.21805, 1.24325, 6.518296], [6.957873, 2.78551, 5.775306], [6.958818, 0.483758, 4.958475], [6.94369, 5.853556, 14.011814], [1.721456, 7.409554, 14.546574], [6.942861, 8.939404, 15.422704], [6.941777, 6.636876, 16.234044], [1.725571, 8.167304, 16.925665], [5.201172, 5.863939, 17.752971], [6.968191, 5.914967, 0.842261], [1.752081, 7.474553, 1.375959], [1.745553, 5.107547, 2.474996], [6.959826, 5.908922, 4.124848], [6.959505, 3.583432, 3.557032], [5.244257, 4.377744, 12.888369], [6.952816, 5.907482, 11.823042], [1.738484, 7.465075, 11.256622], [1.736312, 5.113817, 10.420192], [6.954634, 6.703641, 9.60584], [6.955208, 4.35533, 8.860614], [1.737924, 5.907687, 8.090654], [6.956654, 7.46942, 7.289773], [6.957277, 5.132402, 6.517477], [1.740197, 6.675322, 5.774513], [1.741251, 4.372357, 4.958303]]}}, {"cell": "Σ5(210) tilt boundary with one Cu", "site": "in place of one Ni, 0.0 Å from site 1, with like sites only 2.18 Å apart, 10 neighbours at 2.21–2.60 Å and the next at 3.35", "energy_from_the_grain_eV": -0.032, "dft_version": "0.2.0", "k_mesh": [5, 4, 2], "energy_eV": -515161.2379111276, "stress_GPa": [[1.9087, 0.0007, -0.1333], [0.0007, 3.0386, -0.04], [-0.1333, -0.04, -0.72]], "total_site_moment_bohr_magnetons": 71.02, "start_made_by": "relaxation in the learned potential PET-OMat", "start_angstrom": {"symbols": ["Ni", "Ni", "Ni", "Ni", "Ni", "Ni", "Ni", "Ni", "Ni", "Ni", "Ni", "Ni", "Ni", "Ni", "Ni", "Ni", "Ni", "Ni", "Ni", "Ni", "Ni", "Ni", "Ni", "Ni", "Ni", "Ni", "Ni", "Ni", "Ni", "Ni", "Ni", "Ni", "Ni", "Ni", "Ni", "Ni", "Ni", "Ni", "Ni", "Ni", "Ni", "Ni", "Ni", "Ni", "Ni", "Ni", "Ni", "Ni", "Ni", "Ni", "Ni", "Ni", "Ni", "Ni", "Ni", "Ni", "Ni", "Ni", "Ni", "Ni", "Ni", "Ni", "Ni", "Ni", "Ni", "Ni", "Ni", "Ni", "Ni", "Ni", "Ni", "Ni", "Ni", "Ni", "Ni", "Ni", "Ni", "Ni", "Cu", "Ni", "Ni", "Ni", "Ni", "Ni", "Ni", "Ni", "Ni", "Ni"], "cell": [[6.9568, 0.0, 0.0], [0.0, 7.777939, 0.0], [-0.028987, 1.490772, 17.769768]], "positions": [[1.727051, 1.972556, 14.009237], [3.465324, 3.533305, 14.551164], [1.730748, 5.068568, 15.407535], [1.724628, 2.76404, 16.232313], [3.462437, 4.295581, 16.928401], [6.94044, 1.991937, 17.750283], [1.750081, 2.038944, 0.840221], [3.490174, 3.599495, 1.377777], [3.486361, 1.221302, 2.473376], [1.742525, 2.011964, 4.1247], [1.740647, 7.464816, 3.554501], [6.947483, 8.266955, 12.913391], [1.738224, 2.008029, 11.827605], [3.474453, 3.5693, 11.251469], [3.476319, 1.227058, 10.414054], [1.736369, 2.79868, 9.604647], [1.737933, 8.233248, 8.85701], [3.477726, 2.006951, 8.084932], [1.739175, 3.570485, 7.288766], [1.73986, 1.23399, 6.514704], [3.479404, 2.776442, 5.773033], [3.480663, 0.474388, 4.956108], [3.464404, 5.864814, 14.00513], [5.20639, 7.421616, 14.543526], [3.463641, 8.958099, 15.404787], [3.463117, 6.65358, 16.230429], [5.200919, 8.185798, 16.923153], [1.724841, 5.880745, 17.753493], [3.489473, 5.928529, 0.840355], [5.229893, 7.488656, 1.374753], [5.225795, 5.111754, 2.474333], [3.481107, 5.901201, 4.124384], [3.480734, 3.576074, 3.556297], [1.738291, 4.340267, 12.91766], [3.475064, 5.889344, 11.824062], [5.190438, 7.472822, 11.240108], [5.203551, 5.099196, 10.411676], [3.476839, 6.691054, 9.601038], [3.477359, 4.340305, 8.851016], [5.216578, 5.896416, 8.087521], [3.478681, 7.458437, 7.286333], [3.47896, 5.122886, 6.51204], [5.218501, 6.665292, 5.772099], [5.220561, 4.363082, 4.957167], [5.20122, 1.971899, 14.00939], [6.943334, 3.530108, 14.546934], [5.196655, 5.068722, 15.4084], [5.201895, 2.76418, 16.232061], [6.941328, 4.297196, 16.922981], [3.461883, 1.990874, 17.751742], [5.2291, 2.039049, 0.839562], [6.968096, 3.600063, 1.374766], [6.963432, 1.222456, 2.473768], [5.220287, 2.011846, 4.125162], [5.220682, 7.464148, 3.554309], [3.469924, 8.241692, 12.915252], [5.212178, 2.008944, 11.827608], [6.953516, 3.55627, 11.244079], [6.954268, 1.207356, 10.425078], [5.216913, 2.798748, 9.60454], [5.21669, 8.233369, 8.857114], [6.956165, 2.00778, 8.090289], [5.217887, 3.570308, 7.288533], [5.218259, 1.234214, 6.514785], [6.958118, 2.776753, 5.773955], [6.9588, 0.474329, 4.957968], [6.942076, 5.850479, 14.03937], [1.72364, 7.42158, 14.543061], [6.942388, 8.957469, 15.40383], [6.941955, 6.655207, 16.239622], [1.724495, 8.185889, 16.923382], [5.199126, 5.881078, 17.753326], [6.968084, 5.927904, 0.837782], [1.749945, 7.488607, 1.375124], [1.74559, 5.11132, 2.473771], [6.959986, 5.900388, 4.126357], [6.958946, 3.574436, 3.554691], [5.201135, 4.341651, 12.917664], [6.954115, 5.918854, 11.832984], [1.759619, 7.47297, 11.238891], [1.748439, 5.099732, 10.41081], [6.954983, 6.691182, 9.592696], [6.955549, 4.34625, 8.864971], [1.739066, 5.896752, 8.087483], [6.956915, 7.459784, 7.28481], [6.957472, 5.122284, 6.517121], [1.74056, 6.665332, 5.772098], [1.740347, 4.36288, 4.957157]]}, "relaxed_by_dft_angstrom": {"symbols": ["Ni", "Ni", "Ni", "Ni", "Ni", "Ni", "Ni", "Ni", "Ni", "Ni", "Ni", "Ni", "Ni", "Ni", "Ni", "Ni", "Ni", "Ni", "Ni", "Ni", "Ni", "Ni", "Ni", "Ni", "Ni", "Ni", "Ni", "Ni", "Ni", "Ni", "Ni", "Ni", "Ni", "Ni", "Ni", "Ni", "Ni", "Ni", "Ni", "Ni", "Ni", "Ni", "Ni", "Ni", "Ni", "Ni", "Ni", "Ni", "Ni", "Ni", "Ni", "Ni", "Ni", "Ni", "Ni", "Ni", "Ni", "Ni", "Ni", "Ni", "Ni", "Ni", "Ni", "Ni", "Ni", "Ni", "Ni", "Ni", "Ni", "Ni", "Ni", "Ni", "Ni", "Ni", "Ni", "Ni", "Ni", "Ni", "Cu", "Ni", "Ni", "Ni", "Ni", "Ni", "Ni", "Ni", "Ni", "Ni"], "cell": [[6.9568, 0.0, 0.0], [0.0, 7.777939, 0.0], [-0.028987, 1.490772, 17.769768]], "positions": [[1.728972, 1.974353, 14.010616], [3.465439, 3.53505, 14.546201], [1.729922, 5.069328, 15.404938], [1.724226, 2.764631, 16.233641], [3.462841, 4.295563, 16.924632], [6.940328, 1.990711, 17.750924], [1.749891, 2.037532, 0.840693], [3.49021, 3.596134, 1.376515], [3.485719, 1.220543, 2.472759], [1.742958, 2.013743, 4.123452], [1.741273, 7.465686, 3.554597], [6.947748, 8.274067, 12.919152], [1.73722, 2.008603, 11.828796], [3.47405, 3.567536, 11.257385], [3.475402, 1.225118, 10.419293], [1.736344, 2.797804, 9.605167], [1.738816, 8.234014, 8.858749], [3.477553, 2.008318, 8.086082], [1.739955, 3.571593, 7.290231], [1.739452, 1.234388, 6.514819], [3.47961, 2.777147, 5.772574], [3.48049, 0.475596, 4.9563], [3.46499, 5.867433, 14.003732], [5.206623, 7.420998, 14.53981], [3.46422, 8.959219, 15.404962], [3.463273, 6.652961, 16.230988], [5.201484, 8.185095, 16.921042], [1.72436, 5.879846, 17.752468], [3.489772, 5.92663, 0.840217], [5.230018, 7.485212, 1.374596], [5.225878, 5.109646, 2.472953], [3.48158, 5.902882, 4.123742], [3.481118, 3.577343, 3.555675], [1.738386, 4.344627, 12.918387], [3.474675, 5.887915, 11.819775], [5.189039, 7.469675, 11.243807], [5.202612, 5.097525, 10.413873], [3.476412, 6.691904, 9.601945], [3.476957, 4.340792, 8.854678], [5.216329, 5.897594, 8.087654], [3.478402, 7.459066, 7.288687], [3.479049, 5.12366, 6.512034], [5.218562, 6.666293, 5.772064], [5.221027, 4.36451, 4.957116], [5.201063, 1.974268, 14.010569], [6.943872, 3.528901, 14.545162], [5.198505, 5.069346, 15.405104], [5.202393, 2.764597, 16.233613], [6.941221, 4.295657, 16.922879], [3.461941, 1.9904, 17.751843], [5.229637, 2.037517, 0.840756], [6.96866, 3.597255, 1.374858], [6.964157, 1.221118, 2.472792], [5.220136, 2.013751, 4.123441], [5.221012, 7.465765, 3.554663], [3.469582, 8.242864, 12.918293], [5.21207, 2.009086, 11.828757], [6.9528, 3.547708, 11.238834], [6.953655, 1.203563, 10.42611], [5.216189, 2.797764, 9.60512], [5.214999, 8.233912, 8.858845], [6.955908, 2.008275, 8.090911], [5.216843, 3.571642, 7.290236], [5.218616, 1.234362, 6.514834], [6.957988, 2.777591, 5.774102], [6.958933, 0.476029, 4.957875], [6.943145, 5.848746, 14.035698], [1.724106, 7.420847, 14.539638], [6.942649, 8.957316, 15.401684], [6.94165, 6.654068, 16.234789], [1.724176, 8.185101, 16.920968], [5.199447, 5.879849, 17.752542], [6.968171, 5.926284, 0.835983], [1.750488, 7.485214, 1.374544], [1.745581, 5.109714, 2.472945], [6.959926, 5.90244, 4.124466], [6.959553, 3.575812, 3.555218], [5.200753, 4.344633, 12.918637], [6.9534, 5.919435, 11.827515], [1.759772, 7.469688, 11.243042], [1.748249, 5.097581, 10.413461], [6.954843, 6.693937, 9.593281], [6.955274, 4.34981, 8.869075], [1.738779, 5.897576, 8.087532], [6.956816, 7.460459, 7.286006], [6.957416, 5.121352, 6.518336], [1.740667, 6.666294, 5.772046], [1.740002, 4.364521, 4.957139]]}}, {"cell": "clean Σ9(221) tilt boundary", "dft_version": "0.2.0", "k_mesh": [5, 5, 2], "energy_eV": -561138.5082560682, "stress_GPa": [[1.4584, -0.0, 0.0], [-0.0, -0.1694, -0.0], [0.0, -0.0, -0.5328]], "total_site_moment_bohr_magnetons": 76.3, "start_made_by": "relaxation in the learned potential PET-OMat", "start_angstrom": {"symbols": ["Ni", "Ni", "Ni", "Ni", "Ni", "Ni", "Ni", "Ni", "Ni", "Ni", "Ni", "Ni", "Ni", "Ni", "Ni", "Ni", "Ni", "Ni", "Ni", "Ni", "Ni", "Ni", "Ni", "Ni", "Ni", "Ni", "Ni", "Ni", "Ni", "Ni", "Ni", "Ni", "Ni", "Ni", "Ni", "Ni", "Ni", "Ni", "Ni", "Ni", "Ni", "Ni", "Ni", "Ni", "Ni", "Ni", "Ni", "Ni", "Ni", "Ni", "Ni", "Ni", "Ni", "Ni", "Ni", "Ni", "Ni", "Ni", "Ni", "Ni", "Ni", "Ni", "Ni", "Ni", "Ni", "Ni", "Ni", "Ni", "Ni", "Ni", "Ni", "Ni", "Ni", "Ni", "Ni", "Ni", "Ni", "Ni", "Ni", "Ni", "Ni", "Ni", "Ni", "Ni", "Ni", "Ni", "Ni", "Ni", "Ni", "Ni", "Ni", "Ni", "Ni", "Ni", "Ni", "Ni"], "cell": [[7.378801, -0.0, -0.0], [0.0, 7.378801, -0.0], [0.0, 0.0, 19.057389]], "positions": [[3.07473, 4.954453, 14.376013], [4.304531, 1.265053, 15.427289], [3.07473, 3.251976, 15.909833], [4.304531, 5.379614, 16.408877], [3.07473, 7.372618, 17.054974], [4.304531, 2.057032, 17.678856], [3.07473, 4.133414, 18.191449], [4.304531, 6.157367, 18.790021], [0.61513, 0.814702, 0.331964], [1.84493, 2.904012, 0.885254], [0.61513, 4.940148, 1.484586], [1.84493, 6.964101, 2.083158], [0.61513, 1.661682, 2.595752], [1.84493, 3.724896, 3.219634], [0.61513, 5.717901, 3.86573], [1.84493, 0.466738, 4.364774], [1.84493, 6.941376, 13.893469], [3.07473, 1.690213, 13.394425], [1.84493, 3.683218, 12.748328], [3.07473, 5.746432, 12.124446], [1.84493, 0.444014, 11.611853], [3.07473, 2.467966, 11.013281], [1.84493, 4.504102, 10.413949], [3.07473, 6.593412, 9.860659], [1.84493, 1.250748, 9.261327], [3.07473, 3.2747, 8.662755], [1.84493, 5.351082, 8.150161], [3.07473, 0.035496, 7.526279], [1.84493, 2.0285, 6.880183], [3.07473, 4.156139, 6.381139], [1.84493, 6.143061, 5.898594], [3.07473, 2.453661, 4.847318], [5.534331, 4.954453, 14.376013], [6.764131, 1.265053, 15.427289], [5.534331, 3.251976, 15.909833], [6.764131, 5.379614, 16.408877], [5.534331, 7.372618, 17.054974], [6.764131, 2.057032, 17.678856], [5.534331, 4.133414, 18.191449], [6.764131, 6.157367, 18.790021], [3.07473, 0.814702, 0.331964], [4.304531, 2.904012, 0.885254], [3.07473, 4.940148, 1.484586], [4.304531, 6.964101, 2.083158], [3.07473, 1.661682, 2.595752], [4.304531, 3.724896, 3.219634], [3.07473, 5.717901, 3.86573], [4.304531, 0.466738, 4.364774], [4.304531, 6.941376, 13.893469], [5.534331, 1.690213, 13.394425], [4.304531, 3.683218, 12.748328], [5.534331, 5.746432, 12.124446], [4.304531, 0.444014, 11.611853], [5.534331, 2.467966, 11.013281], [4.304531, 4.504102, 10.413949], [5.534331, 6.593412, 9.860659], [4.304531, 1.250748, 9.261327], [5.534331, 3.2747, 8.662755], [4.304531, 5.351082, 8.150161], [5.534331, 0.035496, 7.526279], [4.304531, 2.0285, 6.880183], [5.534331, 4.156139, 6.381139], [4.304531, 6.143061, 5.898594], [5.534331, 2.453661, 4.847318], [0.61513, 4.954453, 14.376013], [1.84493, 1.265053, 15.427289], [0.61513, 3.251976, 15.909833], [1.84493, 5.379614, 16.408877], [0.61513, 7.372618, 17.054974], [1.84493, 2.057032, 17.678856], [0.61513, 4.133414, 18.191449], [1.84493, 6.157367, 18.790021], [5.534331, 0.814702, 0.331964], [6.764131, 2.904012, 0.885254], [5.534331, 4.940148, 1.484586], [6.764131, 6.964101, 2.083158], [5.534331, 1.661682, 2.595752], [6.764131, 3.724896, 3.219634], [5.534331, 5.717901, 3.86573], [6.764131, 0.466738, 4.364774], [6.764131, 6.941376, 13.893469], [0.61513, 1.690213, 13.394425], [6.764131, 3.683218, 12.748328], [0.61513, 5.746432, 12.124446], [6.764131, 0.444014, 11.611853], [0.61513, 2.467966, 11.013281], [6.764131, 4.504102, 10.413949], [0.61513, 6.593412, 9.860659], [6.764131, 1.250748, 9.261327], [0.61513, 3.2747, 8.662755], [6.764131, 5.351082, 8.150161], [0.61513, 0.035496, 7.526279], [6.764131, 2.0285, 6.880183], [0.61513, 4.156139, 6.381139], [6.764131, 6.143061, 5.898594], [0.61513, 2.453661, 4.847318]]}, "relaxed_by_dft_angstrom": {"symbols": ["Ni", "Ni", "Ni", "Ni", "Ni", "Ni", "Ni", "Ni", "Ni", "Ni", "Ni", "Ni", "Ni", "Ni", "Ni", "Ni", "Ni", "Ni", "Ni", "Ni", "Ni", "Ni", "Ni", "Ni", "Ni", "Ni", "Ni", "Ni", "Ni", "Ni", "Ni", "Ni", "Ni", "Ni", "Ni", "Ni", "Ni", "Ni", "Ni", "Ni", "Ni", "Ni", "Ni", "Ni", "Ni", "Ni", "Ni", "Ni", "Ni", "Ni", "Ni", "Ni", "Ni", "Ni", "Ni", "Ni", "Ni", "Ni", "Ni", "Ni", "Ni", "Ni", "Ni", "Ni", "Ni", "Ni", "Ni", "Ni", "Ni", "Ni", "Ni", "Ni", "Ni", "Ni", "Ni", "Ni", "Ni", "Ni", "Ni", "Ni", "Ni", "Ni", "Ni", "Ni", "Ni", "Ni", "Ni", "Ni", "Ni", "Ni", "Ni", "Ni", "Ni", "Ni", "Ni", "Ni"], "cell": [[7.378801, 0.0, 0.0], [0.0, 7.378801, 0.0], [0.0, 0.0, 19.057389]], "positions": [[3.07473, 4.957067, 14.374823], [4.304531, 1.267666, 15.428479], [3.07473, 3.258985, 15.918489], [4.304531, 5.375549, 16.419784], [3.07473, 7.376169, 17.06123], [4.304531, 2.056796, 17.678115], [3.07473, 4.130511, 18.196071], [4.304531, 6.160526, 18.795124], [0.61513, 0.817953, 0.330651], [1.84493, 2.90076, 0.886568], [0.61513, 4.936989, 1.479484], [1.84493, 6.967003, 2.078536], [0.61513, 1.661918, 2.596492], [1.84493, 3.721346, 3.213377], [0.61513, 5.721965, 3.854824], [1.84493, 0.459728, 4.356119], [1.84493, 6.948386, 13.884813], [3.07473, 1.686149, 13.383518], [1.84493, 3.686769, 12.742072], [3.07473, 5.746197, 12.125187], [1.84493, 0.441111, 11.607231], [3.07473, 2.471125, 11.008178], [1.84493, 4.507354, 10.415262], [3.07473, 6.590161, 9.859345], [1.84493, 1.247589, 9.266429], [3.07473, 3.277603, 8.667377], [1.84493, 5.351318, 8.149421], [3.07473, 0.031945, 7.532536], [1.84493, 2.032565, 6.891089], [3.07473, 4.149129, 6.389794], [1.84493, 6.140448, 5.899784], [3.07473, 2.451047, 4.846129], [5.534331, 4.957067, 14.374823], [6.764131, 1.267666, 15.428479], [5.534331, 3.258985, 15.918489], [6.764131, 5.375549, 16.419784], [5.534331, 7.376169, 17.06123], [6.764131, 2.056796, 17.678115], [5.534331, 4.130511, 18.196071], [6.764131, 6.160526, 18.795124], [3.07473, 0.817953, 0.330651], [4.304531, 2.90076, 0.886568], [3.07473, 4.936989, 1.479484], [4.304531, 6.967003, 2.078536], [3.07473, 1.661918, 2.596492], [4.304531, 3.721346, 3.213377], [3.07473, 5.721965, 3.854824], [4.304531, 0.459728, 4.356119], [4.304531, 6.948386, 13.884813], [5.534331, 1.686149, 13.383518], [4.304531, 3.686769, 12.742072], [5.534331, 5.746197, 12.125187], [4.304531, 0.441111, 11.607231], [5.534331, 2.471125, 11.008178], [4.304531, 4.507354, 10.415262], [5.534331, 6.590161, 9.859345], [4.304531, 1.247589, 9.266429], [5.534331, 3.277603, 8.667377], [4.304531, 5.351318, 8.149421], [5.534331, 0.031945, 7.532536], [4.304531, 2.032565, 6.891089], [5.534331, 4.149129, 6.389794], [4.304531, 6.140448, 5.899784], [5.534331, 2.451047, 4.846129], [0.61513, 4.957067, 14.374823], [1.84493, 1.267666, 15.428479], [0.61513, 3.258985, 15.918489], [1.84493, 5.375549, 16.419784], [0.61513, 7.376169, 17.06123], [1.84493, 2.056796, 17.678115], [0.61513, 4.130511, 18.196071], [1.84493, 6.160526, 18.795124], [5.534331, 0.817953, 0.330651], [6.764131, 2.90076, 0.886568], [5.534331, 4.936989, 1.479484], [6.764131, 6.967003, 2.078536], [5.534331, 1.661918, 2.596492], [6.764131, 3.721346, 3.213377], [5.534331, 5.721965, 3.854824], [6.764131, 0.459728, 4.356119], [6.764131, 6.948386, 13.884813], [0.61513, 1.686149, 13.383518], [6.764131, 3.686769, 12.742072], [0.61513, 5.746197, 12.125187], [6.764131, 0.441111, 11.607231], [0.61513, 2.471125, 11.008178], [6.764131, 4.507354, 10.415262], [0.61513, 6.590161, 9.859345], [6.764131, 1.247589, 9.266429], [0.61513, 3.277603, 8.667377], [6.764131, 5.351318, 8.149421], [0.61513, 0.031945, 7.532536], [6.764131, 2.032565, 6.891089], [0.61513, 4.149129, 6.389794], [6.764131, 6.140448, 5.899784], [0.61513, 2.451047, 4.846129]]}}, {"cell": "Σ9(221) tilt boundary with one Cu", "site": "in place of one Ni, 0.0 Å from site 2, with like sites only 2.46 Å apart, 10 neighbours at 2.31–2.52 Å and the next at 2.93", "energy_from_the_grain_eV": -0.065, "dft_version": "0.2.0", "k_mesh": [5, 5, 2], "energy_eV": -561924.3099884057, "stress_GPa": [[1.3422, -0.0, -0.0], [-0.0, -0.4027, 0.0875], [-0.0, 0.0875, -0.6963]], "total_site_moment_bohr_magnetons": 75.23, "start_made_by": "relaxation in the learned potential PET-OMat", "start_angstrom": {"symbols": ["Ni", "Ni", "Ni", "Ni", "Ni", "Ni", "Ni", "Ni", "Ni", "Ni", "Ni", "Ni", "Ni", "Ni", "Ni", "Ni", "Ni", "Ni", "Ni", "Ni", "Ni", "Ni", "Ni", "Ni", "Ni", "Ni", "Ni", "Ni", "Ni", "Ni", "Ni", "Ni", "Ni", "Ni", "Ni", "Ni", "Ni", "Ni", "Ni", "Ni", "Ni", "Ni", "Ni", "Ni", "Ni", "Ni", "Ni", "Ni", "Ni", "Ni", "Ni", "Ni", "Ni", "Ni", "Ni", "Ni", "Ni", "Ni", "Ni", "Ni", "Ni", "Ni", "Ni", "Ni", "Ni", "Ni", "Cu", "Ni", "Ni", "Ni", "Ni", "Ni", "Ni", "Ni", "Ni", "Ni", "Ni", "Ni", "Ni", "Ni", "Ni", "Ni", "Ni", "Ni", "Ni", "Ni", "Ni", "Ni", "Ni", "Ni", "Ni", "Ni", "Ni", "Ni", "Ni", "Ni"], "cell": [[7.378801, 0.0, 0.0], [0.0, 7.378801, 0.0], [0.0, 0.0, 19.057389]], "positions": [[3.0723, 4.976178, 14.385373], [4.305475, 1.245158, 15.442225], [3.086959, 3.245611, 15.908721], [4.305475, 5.364906, 16.431477], [3.077935, 7.366066, 17.082998], [4.305475, 2.048713, 17.683476], [3.073507, 4.120387, 18.196455], [4.305475, 6.147665, 18.808502], [0.616074, 0.814061, 0.338773], [1.845108, 2.898172, 0.891029], [0.616074, 4.93256, 1.493567], [1.845983, 6.963603, 2.087995], [0.616074, 1.661196, 2.601438], [1.846228, 3.717663, 3.22275], [0.616074, 5.718832, 3.863112], [1.845879, 0.460605, 4.359634], [1.852064, 6.968205, 13.851965], [3.07476, 1.707489, 13.401821], [1.842007, 3.704389, 12.755946], [3.076755, 5.755104, 12.122559], [1.847388, 0.4606, 11.601609], [3.075291, 2.488782, 11.018197], [1.846174, 4.519303, 10.417164], [3.076244, 6.603231, 9.861484], [1.846024, 1.262938, 9.270513], [3.075839, 3.290129, 8.671894], [1.846215, 5.361912, 8.151623], [3.075842, 0.043822, 7.537089], [1.846021, 2.044433, 6.89904], [3.075965, 4.156647, 6.390777], [1.846065, 6.148429, 5.906068], [3.076238, 2.449275, 4.854664], [5.53865, 4.976178, 14.385373], [6.758182, 1.223939, 15.441773], [5.523991, 3.245611, 15.908721], [6.760349, 5.37679, 16.431735], [5.533014, 7.366066, 17.082998], [6.76407, 2.049444, 17.684634], [5.537442, 4.120387, 18.196455], [6.765316, 6.150463, 18.809124], [3.076332, 0.812289, 0.342192], [4.305475, 2.897217, 0.890989], [3.075175, 4.930432, 1.489035], [4.305475, 6.963855, 2.085069], [3.075504, 1.661544, 2.602921], [4.305475, 3.717916, 3.221167], [3.076181, 5.718932, 3.863755], [4.305475, 0.459751, 4.358604], [4.305475, 6.959003, 13.874522], [5.53619, 1.707489, 13.401821], [4.305475, 3.703864, 12.752049], [5.534194, 5.755104, 12.122559], [4.305475, 0.45857, 11.612787], [5.535658, 2.488782, 11.018197], [4.305475, 4.518772, 10.41738], [5.534706, 6.603231, 9.861484], [4.305475, 1.262241, 9.27457], [5.53511, 3.290129, 8.671894], [4.305475, 5.361972, 8.152577], [5.535107, 0.043822, 7.537089], [4.305475, 2.04383, 6.900337], [5.534984, 4.156647, 6.390777], [4.305475, 6.149055, 5.906794], [5.534711, 2.449275, 4.854664], [0.616074, 5.023613, 14.37129], [1.852768, 1.223939, 15.441773], [0.616074, 3.25165, 15.859197], [1.8506, 5.37679, 16.431735], [0.616074, 7.369479, 17.082307], [1.846879, 2.049444, 17.684634], [0.616074, 4.124079, 18.201652], [1.845633, 6.150463, 18.809124], [5.534618, 0.812289, 0.342192], [6.765841, 2.898172, 0.891029], [5.535774, 4.930432, 1.489035], [6.764967, 6.963603, 2.087995], [5.535446, 1.661544, 2.602921], [6.764721, 3.717663, 3.22275], [5.534768, 5.718932, 3.863755], [6.76507, 0.460605, 4.359634], [6.758885, 6.968205, 13.851965], [0.616074, 1.696439, 13.39408], [6.768943, 3.704389, 12.755946], [0.616074, 5.761184, 12.112417], [6.763562, 0.4606, 11.601609], [0.616074, 2.489105, 11.016178], [6.764775, 4.519303, 10.417164], [0.616074, 6.604334, 9.856213], [6.764925, 1.262938, 9.270513], [0.616074, 3.290762, 8.671265], [6.764735, 5.361912, 8.151623], [0.616074, 0.04435, 7.534272], [6.764928, 2.044433, 6.89904], [0.616074, 4.156656, 6.39026], [6.764885, 6.148429, 5.906068], [0.616074, 2.449146, 4.854153]]}, "relaxed_by_dft_angstrom": {"symbols": ["Ni", "Ni", "Ni", "Ni", "Ni", "Ni", "Ni", "Ni", "Ni", "Ni", "Ni", "Ni", "Ni", "Ni", "Ni", "Ni", "Ni", "Ni", "Ni", "Ni", "Ni", "Ni", "Ni", "Ni", "Ni", "Ni", "Ni", "Ni", "Ni", "Ni", "Ni", "Ni", "Ni", "Ni", "Ni", "Ni", "Ni", "Ni", "Ni", "Ni", "Ni", "Ni", "Ni", "Ni", "Ni", "Ni", "Ni", "Ni", "Ni", "Ni", "Ni", "Ni", "Ni", "Ni", "Ni", "Ni", "Ni", "Ni", "Ni", "Ni", "Ni", "Ni", "Ni", "Ni", "Ni", "Ni", "Cu", "Ni", "Ni", "Ni", "Ni", "Ni", "Ni", "Ni", "Ni", "Ni", "Ni", "Ni", "Ni", "Ni", "Ni", "Ni", "Ni", "Ni", "Ni", "Ni", "Ni", "Ni", "Ni", "Ni", "Ni", "Ni", "Ni", "Ni", "Ni", "Ni"], "cell": [[7.378801, 0.0, 0.0], [0.0, 7.378801, 0.0], [0.0, 0.0, 19.057389]], "positions": [[3.074514, 4.975284, 14.382766], [4.305475, 1.247167, 15.44083], [3.088526, 3.249149, 15.911168], [4.305475, 5.363376, 16.430029], [3.077274, 7.366028, 17.078267], [4.305475, 2.047254, 17.682823], [3.07248, 4.122056, 18.195964], [4.305475, 6.148019, 18.806514], [0.616074, 0.813083, 0.337218], [1.844974, 2.896406, 0.89241], [0.616074, 4.934108, 1.49298], [1.846073, 6.962996, 2.088418], [0.616074, 1.659682, 2.601013], [1.846444, 3.717364, 3.221985], [0.616074, 5.71777, 3.86271], [1.846055, 0.460905, 4.359132], [1.851799, 6.964101, 13.861025], [3.073684, 1.704308, 13.400419], [1.842857, 3.703824, 12.753032], [3.077711, 5.755329, 12.121174], [1.847044, 0.458219, 11.60436], [3.075017, 2.487354, 11.017446], [1.845365, 4.518826, 10.416805], [3.07641, 6.603688, 9.861158], [1.846135, 1.262361, 9.270211], [3.075531, 3.29007, 8.670428], [1.845768, 5.362679, 8.152153], [3.07603, 0.044746, 7.537488], [1.845945, 2.045374, 6.89777], [3.075731, 4.158278, 6.389967], [1.846205, 6.150266, 5.906089], [3.076111, 2.449613, 4.85368], [5.536435, 4.975284, 14.382766], [6.760522, 1.231856, 15.439386], [5.522424, 3.249149, 15.911168], [6.759992, 5.380046, 16.4293], [5.533676, 7.366028, 17.078267], [6.76194, 2.049569, 17.68787], [5.538469, 4.122056, 18.195964], [6.764399, 6.153638, 18.807387], [3.07718, 0.811109, 0.341041], [4.305475, 2.896791, 0.890199], [3.074437, 4.930399, 1.488034], [4.305475, 6.962579, 2.084764], [3.075979, 1.660207, 2.602824], [4.305475, 3.717881, 3.219943], [3.076351, 5.71771, 3.86507], [4.305475, 0.459582, 4.359859], [4.305475, 6.959195, 13.874668], [5.537265, 1.704308, 13.400419], [4.305475, 3.7024, 12.750503], [5.533239, 5.755329, 12.121174], [4.305475, 0.458292, 11.612287], [5.535932, 2.487354, 11.017446], [4.305475, 4.51724, 10.41708], [5.534539, 6.603688, 9.861158], [4.305475, 1.262415, 9.273433], [5.535419, 3.29007, 8.670428], [4.305475, 5.362049, 8.152777], [5.53492, 0.044746, 7.537488], [4.305475, 2.045196, 6.898891], [5.535218, 4.158278, 6.389967], [4.305475, 6.149876, 5.907112], [5.534839, 2.449613, 4.85368], [0.616074, 5.010419, 14.37646], [1.850428, 1.231856, 15.439386], [0.616074, 3.252535, 15.878787], [1.850958, 5.380046, 16.4293], [0.616074, 7.372445, 17.07766], [1.849009, 2.049569, 17.68787], [0.616074, 4.128961, 18.209621], [1.84655, 6.153638, 18.807387], [5.533769, 0.811109, 0.341041], [6.765976, 2.896406, 0.89241], [5.536512, 4.930399, 1.488034], [6.764876, 6.962996, 2.088418], [5.53497, 1.660207, 2.602824], [6.764506, 3.717364, 3.221985], [5.534599, 5.71771, 3.86507], [6.764894, 0.460905, 4.359132], [6.759151, 6.964101, 13.861025], [0.616074, 1.693997, 13.392158], [6.768092, 3.703824, 12.753032], [0.616074, 5.760126, 12.117132], [6.763905, 0.458219, 11.60436], [0.616074, 2.486722, 11.015253], [6.765584, 4.518826, 10.416805], [0.616074, 6.604269, 9.858645], [6.764815, 1.262361, 9.270211], [0.616074, 3.289729, 8.669817], [6.765182, 5.362679, 8.152153], [0.616074, 0.04489, 7.535068], [6.765005, 2.045374, 6.89777], [0.616074, 4.158395, 6.38971], [6.764745, 6.150266, 5.906089], [0.616074, 2.449588, 4.853377]]}}, {"cell": "Σ9(221) tilt boundary with one Cu", "site": "in place of one Ni, 0.0 Å from site 3, with like sites only 2.46 Å apart, 11 neighbours at 2.43–2.53 Å and the next at 2.95", "energy_from_the_grain_eV": -0.061, "dft_version": "0.2.0", "k_mesh": [5, 5, 2], "energy_eV": -561924.3059192261, "stress_GPa": [[1.2308, -0.0, -0.0], [-0.0, -0.2651, 0.1053], [-0.0, 0.1053, -0.7358]], "total_site_moment_bohr_magnetons": 75.28, "start_made_by": "relaxation in the learned potential PET-OMat", "start_angstrom": {"symbols": ["Ni", "Ni", "Ni", "Ni", "Ni", "Ni", "Ni", "Ni", "Ni", "Ni", "Ni", "Ni", "Ni", "Ni", "Ni", "Ni", "Ni", "Ni", "Ni", "Ni", "Ni", "Ni", "Ni", "Ni", "Ni", "Ni", "Ni", "Ni", "Cu", "Ni", "Ni", "Ni", "Ni", "Ni", "Ni", "Ni", "Ni", "Ni", "Ni", "Ni", "Ni", "Ni", "Ni", "Ni", "Ni", "Ni", "Ni", "Ni", "Ni", "Ni", "Ni", "Ni", "Ni", "Ni", "Ni", "Ni", "Ni", "Ni", "Ni", "Ni", "Ni", "Ni", "Ni", "Ni", "Ni", "Ni", "Ni", "Ni", "Ni", "Ni", "Ni", "Ni", "Ni", "Ni", "Ni", "Ni", "Ni", "Ni", "Ni", "Ni", "Ni", "Ni", "Ni", "Ni", "Ni", "Ni", "Ni", "Ni", "Ni", "Ni", "Ni", "Ni", "Ni", "Ni", "Ni", "Ni"], "cell": [[7.378801, 0.0, 0.0], [0.0, 7.378801, 0.0], [0.0, 0.0, 19.057389]], "positions": [[3.075911, 4.954754, 14.380018], [4.306213, 1.276634, 15.431609], [3.075701, 3.265636, 15.92662], [4.305412, 5.386741, 16.42168], [3.07586, 7.386719, 17.063272], [4.30576, 2.066549, 17.682313], [3.075757, 4.142505, 18.198472], [4.305569, 6.173691, 18.796992], [0.615806, 0.829504, 0.332926], [1.845874, 2.914056, 0.888101], [0.616304, 4.953099, 1.478422], [1.845874, 6.980884, 2.079702], [0.615613, 1.675082, 2.595725], [1.845874, 3.738494, 3.20982], [0.617179, 5.738773, 3.858636], [1.845874, 0.480351, 4.35662], [1.845874, 6.946933, 13.896258], [3.075972, 1.682542, 13.388357], [1.845874, 3.682353, 12.748051], [3.075435, 5.741378, 12.134976], [1.845874, 0.43492, 11.619674], [3.076092, 2.466049, 11.015511], [1.845874, 4.499066, 10.422436], [3.075568, 6.579976, 9.872099], [1.845874, 1.237381, 9.286157], [3.078737, 3.26962, 8.674864], [1.845874, 5.338371, 8.157839], [3.086729, 0.006018, 7.561363], [1.845874, 1.99767, 6.875146], [3.077674, 4.157929, 6.394436], [1.845874, 6.156451, 5.907913], [3.086531, 2.482053, 4.831792], [5.535275, 4.956503, 14.379537], [6.764337, 1.276634, 15.431609], [5.535275, 3.266927, 15.926704], [6.765138, 5.386741, 16.42168], [5.535275, 7.386536, 17.064477], [6.764789, 2.066549, 17.682313], [5.535275, 4.143005, 18.198641], [6.76498, 6.173691, 18.796992], [3.075943, 0.829504, 0.332926], [4.306076, 2.913618, 0.887745], [3.075445, 4.953099, 1.478422], [4.304824, 6.981767, 2.084525], [3.076135, 1.675082, 2.595725], [4.307807, 3.742093, 3.206136], [3.074569, 5.738773, 3.858636], [4.303492, 0.47635, 4.371134], [4.305238, 6.947555, 13.894626], [5.535275, 1.680846, 13.386006], [4.305912, 3.682111, 12.750188], [5.535275, 5.742248, 12.132023], [4.305046, 0.435829, 11.614128], [5.535275, 2.465449, 11.014471], [4.307101, 4.501931, 10.42672], [5.535275, 6.585603, 9.866917], [4.304195, 1.2426, 9.272863], [5.535275, 3.269503, 8.672168], [4.307683, 5.338384, 8.159824], [5.535275, 0.023416, 7.542757], [4.314896, 2.018665, 6.88704], [5.535275, 4.14729, 6.401383], [4.306835, 6.141974, 5.904482], [5.535275, 2.471287, 4.843204], [0.615838, 4.954754, 14.380018], [1.845874, 1.276378, 15.432042], [0.616047, 3.265636, 15.92662], [1.845874, 5.387128, 16.420785], [0.615888, 7.386719, 17.063272], [1.845874, 2.06663, 17.682363], [0.615992, 4.142505, 18.198472], [1.845874, 6.173238, 18.795788], [5.535275, 0.829537, 0.335633], [6.764474, 2.913618, 0.887745], [5.535275, 4.95337, 1.479243], [6.765726, 6.981767, 2.084525], [5.535275, 1.674467, 2.601159], [6.762742, 3.742093, 3.206136], [5.535275, 5.740979, 3.855762], [6.767058, 0.47635, 4.371134], [6.765311, 6.947555, 13.894626], [0.615776, 1.682542, 13.388357], [6.764638, 3.682111, 12.750188], [0.616313, 5.741378, 12.134976], [6.765503, 0.435829, 11.614128], [0.615657, 2.466049, 11.015511], [6.763449, 4.501931, 10.42672], [0.61618, 6.579976, 9.872099], [6.766354, 1.2426, 9.272863], [0.613011, 3.26962, 8.674864], [6.762866, 5.338384, 8.159824], [0.60502, 0.006018, 7.561363], [6.755654, 2.018665, 6.88704], [0.614074, 4.157929, 6.394436], [6.763715, 6.141974, 5.904482], [0.605217, 2.482053, 4.831792]]}, "relaxed_by_dft_angstrom": {"symbols": ["Ni", "Ni", "Ni", "Ni", "Ni", "Ni", "Ni", "Ni", "Ni", "Ni", "Ni", "Ni", "Ni", "Ni", "Ni", "Ni", "Ni", "Ni", "Ni", "Ni", "Ni", "Ni", "Ni", "Ni", "Ni", "Ni", "Ni", "Ni", "Cu", "Ni", "Ni", "Ni", "Ni", "Ni", "Ni", "Ni", "Ni", "Ni", "Ni", "Ni", "Ni", "Ni", "Ni", "Ni", "Ni", "Ni", "Ni", "Ni", "Ni", "Ni", "Ni", "Ni", "Ni", "Ni", "Ni", "Ni", "Ni", "Ni", "Ni", "Ni", "Ni", "Ni", "Ni", "Ni", "Ni", "Ni", "Ni", "Ni", "Ni", "Ni", "Ni", "Ni", "Ni", "Ni", "Ni", "Ni", "Ni", "Ni", "Ni", "Ni", "Ni", "Ni", "Ni", "Ni", "Ni", "Ni", "Ni", "Ni", "Ni", "Ni", "Ni", "Ni", "Ni", "Ni", "Ni", "Ni"], "cell": [[7.378801, 0.0, 0.0], [0.0, 7.378801, 0.0], [0.0, 0.0, 19.057389]], "positions": [[3.075069, 4.95553, 14.38026], [4.306202, 1.2761, 15.431859], [3.075699, 3.265372, 15.926316], [4.30548, 5.386005, 16.421763], [3.075557, 7.38661, 17.063195], [4.305863, 2.066605, 17.682715], [3.075928, 4.141629, 18.199046], [4.305657, 6.172347, 18.797246], [0.615628, 0.82875, 0.333119], [1.845874, 2.913054, 0.890277], [0.61632, 4.951295, 1.4797], [1.845874, 6.978433, 2.078982], [0.615973, 1.673872, 2.597863], [1.845874, 3.738918, 3.213087], [0.616974, 5.738667, 3.859076], [1.845874, 0.478914, 4.354339], [1.845874, 6.947515, 13.892264], [3.0759, 1.682258, 13.387852], [1.845874, 3.683159, 12.747354], [3.075732, 5.741781, 12.133592], [1.845874, 0.435009, 11.617656], [3.075794, 2.466503, 11.016696], [1.845874, 4.500667, 10.421801], [3.074996, 6.581278, 9.86903], [1.845874, 1.240996, 9.285307], [3.079103, 3.271593, 8.674977], [1.845874, 5.336129, 8.156205], [3.088669, 0.00846, 7.559685], [1.845874, 2.001986, 6.878566], [3.078211, 4.160758, 6.386105], [1.845874, 6.158678, 5.909543], [3.083439, 2.476769, 4.836215], [5.535275, 4.957745, 14.380125], [6.764348, 1.2761, 15.431859], [5.535275, 3.266686, 15.925534], [6.765069, 5.386005, 16.421763], [5.535275, 7.386552, 17.065509], [6.764687, 2.066605, 17.682715], [5.535275, 4.142686, 18.198904], [6.764893, 6.172347, 18.797246], [3.076121, 0.82875, 0.333119], [4.305837, 2.91272, 0.889066], [3.075429, 4.951295, 1.4797], [4.305114, 6.980569, 2.08451], [3.075775, 1.673872, 2.597863], [4.306828, 3.740377, 3.210139], [3.074774, 5.738667, 3.859076], [4.304837, 0.477142, 4.369127], [4.304981, 6.947397, 13.893981], [5.535275, 1.6809, 13.386994], [4.305838, 3.68274, 12.751263], [5.535275, 5.741469, 12.131258], [4.305062, 0.435882, 11.614297], [5.535275, 2.465266, 11.016188], [4.307037, 4.501889, 10.425999], [5.535275, 6.586704, 9.866401], [4.303318, 1.244368, 9.272239], [5.535275, 3.272608, 8.673238], [4.306973, 5.338423, 8.157705], [5.535275, 0.021396, 7.544702], [4.321779, 2.020231, 6.887403], [5.535275, 4.150523, 6.399102], [4.305914, 6.143274, 5.903486], [5.535275, 2.470816, 4.845564], [0.616679, 4.95553, 14.38026], [1.845874, 1.275387, 15.431771], [0.61605, 3.265372, 15.926316], [1.845874, 5.385354, 16.42206], [0.616192, 7.38661, 17.063195], [1.845874, 2.066501, 17.683126], [0.615821, 4.141629, 18.199046], [1.845874, 6.172231, 18.796677], [5.535275, 0.828416, 0.334936], [6.764712, 2.91272, 0.889066], [5.535275, 4.950583, 1.483181], [6.765436, 6.980569, 2.08451], [5.535275, 1.674454, 2.599783], [6.763721, 3.740377, 3.210139], [5.535275, 5.739401, 3.856288], [6.765713, 0.477142, 4.369127], [6.765569, 6.947397, 13.893981], [0.615848, 1.682258, 13.387852], [6.764711, 3.68274, 12.751263], [0.616017, 5.741781, 12.133592], [6.765487, 0.435882, 11.614297], [0.615955, 2.466503, 11.016696], [6.763512, 4.501889, 10.425999], [0.616753, 6.581278, 9.86903], [6.767231, 1.244368, 9.272239], [0.612645, 3.271593, 8.674977], [6.763577, 5.338423, 8.157705], [0.603079, 0.00846, 7.559685], [6.74877, 2.020231, 6.887403], [0.613537, 4.160758, 6.386105], [6.764636, 6.143274, 5.903486], [0.60831, 2.476769, 4.836215]]}}, {"cell": "Σ9(221) tilt boundary with one Cu", "site": "in place of one Ni, 0.0 Å from site 4, with like sites only 2.46 Å apart, 11 neighbours at 2.42–2.51 Å and the next at 3.40", "energy_from_the_grain_eV": -0.021, "dft_version": "0.2.0", "k_mesh": [5, 5, 2], "energy_eV": -561924.2663605813, "stress_GPa": [[1.2057, -0.0, -0.0], [-0.0, -0.4182, -0.0159], [-0.0, -0.0159, -0.5909]], "total_site_moment_bohr_magnetons": 75.19, "start_made_by": "relaxation in the learned potential PET-OMat", "start_angstrom": {"symbols": ["Ni", "Ni", "Ni", "Ni", "Ni", "Ni", "Ni", "Ni", "Ni", "Ni", "Ni", "Ni", "Ni", "Ni", "Ni", "Ni", "Ni", "Ni", "Ni", "Ni", "Ni", "Ni", "Ni", "Ni", "Ni", "Ni", "Ni", "Ni", "Ni", "Ni", "Ni", "Ni", "Ni", "Ni", "Ni", "Ni", "Ni", "Ni", "Ni", "Ni", "Ni", "Ni", "Ni", "Ni", "Ni", "Ni", "Ni", "Ni", "Ni", "Ni", "Ni", "Ni", "Ni", "Ni", "Ni", "Ni", "Ni", "Ni", "Ni", "Cu", "Ni", "Ni", "Ni", "Ni", "Ni", "Ni", "Ni", "Ni", "Ni", "Ni", "Ni", "Ni", "Ni", "Ni", "Ni", "Ni", "Ni", "Ni", "Ni", "Ni", "Ni", "Ni", "Ni", "Ni", "Ni", "Ni", "Ni", "Ni", "Ni", "Ni", "Ni", "Ni", "Ni", "Ni", "Ni", "Ni"], "cell": [[7.378801, 0.0, 0.0], [0.0, 7.378801, 0.0], [0.0, 0.0, 19.057389]], "positions": [[3.075142, 4.958798, 14.379114], [4.305894, 1.276817, 15.433171], [3.075405, 3.265499, 15.92516], [4.30529, 5.383261, 16.424245], [3.075985, 7.383948, 17.064922], [4.305472, 2.06451, 17.683695], [3.075739, 4.137806, 18.201032], [4.305623, 6.16899, 18.798593], [0.616091, 0.82638, 0.334715], [1.845874, 2.907215, 0.891959], [0.615809, 4.944522, 1.481376], [1.845874, 6.977057, 2.079194], [0.615862, 1.66785, 2.603611], [1.845874, 3.728134, 3.215737], [0.617422, 5.734639, 3.843328], [1.845874, 0.464644, 4.367328], [1.845874, 6.950462, 13.892699], [3.075193, 1.685761, 13.388393], [1.845874, 3.687185, 12.745016], [3.076368, 5.74936, 12.131438], [1.845874, 0.440899, 11.610817], [3.075, 2.471828, 11.016266], [1.845874, 4.512423, 10.422901], [3.077842, 6.592647, 9.86038], [1.845874, 1.247699, 9.267496], [3.07285, 3.277329, 8.680991], [1.845874, 5.354962, 8.155983], [3.065962, 0.030551, 7.52516], [1.845874, 2.031877, 6.895357], [3.070199, 4.144412, 6.405432], [1.845874, 6.125582, 5.895273], [3.075063, 2.457825, 4.850136], [5.535275, 4.959259, 14.380638], [6.764655, 1.276817, 15.433171], [5.535275, 3.266505, 15.927004], [6.765259, 5.383261, 16.424245], [5.535275, 7.384057, 17.064998], [6.765078, 2.06451, 17.683695], [5.535275, 4.138064, 18.202184], [6.764927, 6.16899, 18.798593], [3.075657, 0.82638, 0.334715], [4.305647, 2.907352, 0.893162], [3.075939, 4.944522, 1.481376], [4.305882, 6.977908, 2.08059], [3.075887, 1.66785, 2.603611], [4.305787, 3.728572, 3.218958], [3.074327, 5.734639, 3.843328], [4.305791, 0.464594, 4.371168], [4.304649, 6.951099, 13.895683], [5.535275, 1.684131, 13.386433], [4.305445, 3.686228, 12.750271], [5.535275, 5.74669, 12.138441], [4.305702, 0.440783, 11.612691], [5.535275, 2.471347, 11.014468], [4.305975, 4.509434, 10.424892], [5.535275, 6.586989, 9.870367], [4.301343, 1.247762, 9.276357], [5.535275, 3.275211, 8.680412], [4.301861, 5.346876, 8.157017], [5.535275, 0.042375, 7.502718], [4.294899, 2.060662, 6.901539], [5.535275, 4.149453, 6.407094], [4.295147, 6.110765, 5.885447], [5.535275, 2.456837, 4.856486], [0.616607, 4.958798, 14.379114], [1.845874, 1.274561, 15.433067], [0.616344, 3.265499, 15.92516], [1.845874, 5.383714, 16.423039], [0.615763, 7.383948, 17.064922], [1.845874, 2.064179, 17.683028], [0.61601, 4.137806, 18.201032], [1.845874, 6.168566, 18.797699], [5.535275, 0.826904, 0.335687], [6.764902, 2.907352, 0.893162], [5.535275, 4.944768, 1.482325], [6.764667, 6.977908, 2.08059], [5.535275, 1.668403, 2.606626], [6.764763, 3.728572, 3.218958], [5.535275, 5.733843, 3.847439], [6.764759, 0.464594, 4.371168], [6.765901, 6.951099, 13.895683], [0.616556, 1.685761, 13.388393], [6.765105, 3.686228, 12.750271], [0.615381, 5.74936, 12.131438], [6.764848, 0.440783, 11.612691], [0.616749, 2.471828, 11.016266], [6.764574, 4.509434, 10.424892], [0.613906, 6.592647, 9.86038], [6.769207, 1.247762, 9.276357], [0.618898, 3.277329, 8.680991], [6.768689, 5.346876, 8.157017], [0.625787, 0.030551, 7.52516], [6.775651, 2.060662, 6.901539], [0.62155, 4.144412, 6.405432], [6.775403, 6.110765, 5.885447], [0.616686, 2.457825, 4.850136]]}, "relaxed_by_dft_angstrom": {"symbols": ["Ni", "Ni", "Ni", "Ni", "Ni", "Ni", "Ni", "Ni", "Ni", "Ni", "Ni", "Ni", "Ni", "Ni", "Ni", "Ni", "Ni", "Ni", "Ni", "Ni", "Ni", "Ni", "Ni", "Ni", "Ni", "Ni", "Ni", "Ni", "Ni", "Ni", "Ni", "Ni", "Ni", "Ni", "Ni", "Ni", "Ni", "Ni", "Ni", "Ni", "Ni", "Ni", "Ni", "Ni", "Ni", "Ni", "Ni", "Ni", "Ni", "Ni", "Ni", "Ni", "Ni", "Ni", "Ni", "Ni", "Ni", "Ni", "Ni", "Cu", "Ni", "Ni", "Ni", "Ni", "Ni", "Ni", "Ni", "Ni", "Ni", "Ni", "Ni", "Ni", "Ni", "Ni", "Ni", "Ni", "Ni", "Ni", "Ni", "Ni", "Ni", "Ni", "Ni", "Ni", "Ni", "Ni", "Ni", "Ni", "Ni", "Ni", "Ni", "Ni", "Ni", "Ni", "Ni", "Ni"], "cell": [[7.378801, 0.0, 0.0], [0.0, 7.378801, 0.0], [0.0, 0.0, 19.057389]], "positions": [[3.074101, 4.960207, 14.379472], [4.305788, 1.274283, 15.43368], [3.075598, 3.26406, 15.923117], [4.30522, 5.381734, 16.424068], [3.075854, 7.382573, 17.065813], [4.305467, 2.063883, 17.683355], [3.075487, 4.13705, 18.200757], [4.305536, 6.167034, 18.798927], [0.616323, 0.824589, 0.334545], [1.845874, 2.907336, 0.891708], [0.616047, 4.942744, 1.483834], [1.845874, 6.973052, 2.082388], [0.616567, 1.66749, 2.601411], [1.845874, 3.727016, 3.219282], [0.614467, 5.731225, 3.850209], [1.845874, 0.463291, 4.363289], [1.845874, 6.950679, 13.891681], [3.075274, 1.686592, 13.389352], [1.845874, 3.686841, 12.743593], [3.076482, 5.749193, 12.130572], [1.845874, 0.441496, 11.611322], [3.075734, 2.472275, 11.016279], [1.845874, 4.511944, 10.42249], [3.077661, 6.593121, 9.860742], [1.845874, 1.2535, 9.268327], [3.073254, 3.279539, 8.6777], [1.845874, 5.354332, 8.155253], [3.061502, 0.032516, 7.532388], [1.845874, 2.034624, 6.89486], [3.070892, 4.14821, 6.398475], [1.845874, 6.132313, 5.900064], [3.075329, 2.45277, 4.850775], [5.535275, 4.960166, 14.380838], [6.764762, 1.274283, 15.43368], [5.535275, 3.264348, 15.924551], [6.76533, 5.381734, 16.424068], [5.535275, 7.382672, 17.066002], [6.765083, 2.063883, 17.683355], [5.535275, 4.137577, 18.200955], [6.765014, 6.167034, 18.798927], [3.075426, 0.824589, 0.334545], [4.305675, 2.907057, 0.89215], [3.075702, 4.942744, 1.483834], [4.306034, 6.974629, 2.080393], [3.075182, 1.66749, 2.601411], [4.305579, 3.725609, 3.219405], [3.077282, 5.731225, 3.850209], [4.305889, 0.463845, 4.362263], [4.304795, 6.950647, 13.893909], [5.535275, 1.68419, 13.386972], [4.305259, 3.687577, 12.75231], [5.535275, 5.746432, 12.138357], [4.306461, 0.442064, 11.6129], [5.535275, 2.473331, 11.016729], [4.306476, 4.507601, 10.423302], [5.535275, 6.585295, 9.873178], [4.300879, 1.248797, 9.277846], [5.535275, 3.275251, 8.677114], [4.30257, 5.348328, 8.156378], [5.535275, 0.04829, 7.50631], [4.295957, 2.064546, 6.900246], [5.535275, 4.157599, 6.398189], [4.29556, 6.122603, 5.889495], [5.535275, 2.453571, 4.856882], [0.617648, 4.960207, 14.379472], [1.845874, 1.27298, 15.43356], [0.616151, 3.26406, 15.923117], [1.845874, 5.382057, 16.423294], [0.615894, 7.382573, 17.065813], [1.845874, 2.063591, 17.683069], [0.616261, 4.13705, 18.200757], [1.845874, 6.167062, 18.799141], [5.535275, 0.825212, 0.335442], [6.764875, 2.907057, 0.89215], [5.535275, 4.94282, 1.48356], [6.764516, 6.974629, 2.080393], [5.535275, 1.667988, 2.603944], [6.764971, 3.725609, 3.219405], [5.535275, 5.72789, 3.853306], [6.76466, 0.463845, 4.362263], [6.765755, 6.950647, 13.893909], [0.616475, 1.686592, 13.389352], [6.76529, 3.687577, 12.75231], [0.615267, 5.749193, 12.130572], [6.764089, 0.442064, 11.6129], [0.616014, 2.472275, 11.016279], [6.764074, 4.507601, 10.423302], [0.614088, 6.593121, 9.860742], [6.769671, 1.248797, 9.277846], [0.618495, 3.279539, 8.6777], [6.767979, 5.348328, 8.156378], [0.630247, 0.032516, 7.532388], [6.774593, 2.064546, 6.900246], [0.620856, 4.14821, 6.398475], [6.77499, 6.122603, 5.889495], [0.61642, 2.45277, 4.850775]]}}, {"cell": "clean Σ5(100) twist boundary", "dft_version": "0.2.0", "k_mesh": [4, 4, 2], "energy_eV": -584519.1276178955, "stress_GPa": [[1.8382, 0.0, -0.0], [0.0, 1.8382, -0.0], [-0.0, -0.0, 0.2944]], "total_site_moment_bohr_magnetons": 81.76, "start_made_by": "relaxation in the learned potential PET-OMat", "start_angstrom": {"symbols": ["Ni", "Ni", "Ni", "Ni", "Ni", "Ni", "Ni", "Ni", "Ni", "Ni", "Ni", "Ni", "Ni", "Ni", "Ni", "Ni", "Ni", "Ni", "Ni", "Ni", "Ni", "Ni", "Ni", "Ni", "Ni", "Ni", "Ni", "Ni", "Ni", "Ni", "Ni", "Ni", "Ni", "Ni", "Ni", "Ni", "Ni", "Ni", "Ni", "Ni", "Ni", "Ni", "Ni", "Ni", "Ni", "Ni", "Ni", "Ni", "Ni", "Ni", "Ni", "Ni", "Ni", "Ni", "Ni", "Ni", "Ni", "Ni", "Ni", "Ni", "Ni", "Ni", "Ni", "Ni", "Ni", "Ni", "Ni", "Ni", "Ni", "Ni", "Ni", "Ni", "Ni", "Ni", "Ni", "Ni", "Ni", "Ni", "Ni", "Ni", "Ni", "Ni", "Ni", "Ni", "Ni", "Ni", "Ni", "Ni", "Ni", "Ni", "Ni", "Ni", "Ni", "Ni", "Ni", "Ni", "Ni", "Ni", "Ni", "Ni"], "cell": [[7.378801, -2.4596, 0.0], [2.4596, 7.378801, 0.0], [0.0, 0.0, 17.910358]], "positions": [[7.440753, 2.481685, 14.490384], [2.401467, 2.464454, 14.490384], [2.470125, 4.872627, 14.490384], [4.92111, 2.47307, 14.270208], [7.372094, 0.073512, 14.490384], [8.627154, 3.716359, 16.165516], [3.704799, 3.686226, 16.165516], [6.13742, 1.259913, 16.165516], [1.215066, 1.22978, 16.165516], [8.61051, 1.243269, 16.227133], [7.38071, -2.446131, 0.010575], [7.368825, 0.003515, 0.010575], [7.370756, 2.484954, 0.010575], [2.471463, 2.461185, 0.010575], [2.473394, 4.942624, 0.010575], [1.215066, 1.22978, 1.765991], [8.61051, 1.243269, 1.704374], [8.627154, 3.716359, 1.765991], [3.704799, 3.686226, 1.765991], [6.13742, 1.259913, 1.765991], [2.401467, 2.464454, 3.441123], [2.470125, 4.872627, 3.441123], [7.38071, -2.446131, 3.661299], [7.372094, 0.073512, 3.441123], [7.440753, 2.481685, 3.441123], [2.750388, 5.713415, 12.396301], [7.091832, -0.767276, 12.396301], [6.599965, 2.761948, 12.396301], [8.61051, 1.243269, 12.616478], [3.242254, 2.184191, 12.396301], [6.909568, 1.00253, 10.72117], [1.472448, 2.001927, 10.72117], [8.369771, 2.944212, 10.72117], [2.932652, 3.943609, 10.72117], [7.38071, -2.446131, 10.659552], [8.61051, 1.243269, 8.965753], [3.184296, 2.223574, 8.965753], [2.711005, 5.655456, 8.965753], [7.131214, -0.709317, 8.965753], [6.657924, 2.722565, 8.965753], [2.932652, 3.943609, 7.210337], [4.92111, 2.47307, 7.271954], [6.909568, 1.00253, 7.210337], [1.472448, 2.001927, 7.210337], [8.369771, 2.944212, 7.210337], [7.091832, -0.767276, 5.535205], [6.599965, 2.761948, 5.535205], [8.61051, 1.243269, 5.315029], [3.242254, 2.184191, 5.535205], [2.750388, 5.713415, 5.535205], [2.521552, 0.022085, 14.490384], [7.320667, 4.924054, 14.490384], [4.929725, -0.046574, 14.490384], [7.38071, -2.446131, 14.270208], [4.912494, 4.992713, 14.490384], [3.707953, 1.256759, 16.165516], [6.164399, -1.232974, 16.165516], [3.67782, 6.179113, 16.165516], [6.134266, 3.68938, 16.165516], [3.69131, -1.216331, 16.227133], [4.92111, 2.47307, 0.010575], [4.909225, 4.922716, 0.010575], [2.451556, 0.025354, 0.010575], [7.390664, 4.920785, 0.010575], [4.932995, 0.023423, 0.010575], [6.134266, 3.68938, 1.765991], [3.69131, -1.216331, 1.704374], [3.707953, 1.256759, 1.765991], [6.164399, -1.232974, 1.765991], [3.67782, 6.179113, 1.765991], [7.320667, 4.924054, 3.441123], [4.929725, -0.046574, 3.441123], [4.92111, 2.47307, 3.661299], [4.912494, 4.992713, 3.441123], [2.521552, 0.022085, 3.441123], [5.209988, 0.794214, 12.396301], [4.632232, 4.151925, 12.396301], [1.680764, 0.302347, 12.396301], [3.69131, -1.216331, 12.616478], [8.161455, 4.643792, 12.396301], [4.449968, 5.921731, 10.72117], [6.391649, 4.461528, 10.72117], [3.450571, 0.484611, 10.72117], [5.392252, -0.975592, 10.72117], [4.92111, 2.47307, 10.659552], [3.69131, -1.216331, 8.965753], [8.103496, 4.683174, 8.965753], [5.170605, 0.736255, 8.965753], [4.671614, 4.209884, 8.965753], [1.738723, 0.262965, 8.965753], [5.392252, -0.975592, 7.210337], [7.38071, -2.446131, 7.271954], [4.449968, 5.921731, 7.210337], [6.391649, 4.461528, 7.210337], [3.450571, 0.484611, 7.210337], [4.632232, 4.151925, 5.535205], [1.680764, 0.302347, 5.535205], [3.69131, -1.216331, 5.315029], [8.161455, 4.643792, 5.535205], [5.209988, 0.794214, 5.535205]]}, "relaxed_by_dft_angstrom": {"symbols": ["Ni", "Ni", "Ni", "Ni", "Ni", "Ni", "Ni", "Ni", "Ni", "Ni", "Ni", "Ni", "Ni", "Ni", "Ni", "Ni", "Ni", "Ni", "Ni", "Ni", "Ni", "Ni", "Ni", "Ni", "Ni", "Ni", "Ni", "Ni", "Ni", "Ni", "Ni", "Ni", "Ni", "Ni", "Ni", "Ni", "Ni", "Ni", "Ni", "Ni", "Ni", "Ni", "Ni", "Ni", "Ni", "Ni", "Ni", "Ni", "Ni", "Ni", "Ni", "Ni", "Ni", "Ni", "Ni", "Ni", "Ni", "Ni", "Ni", "Ni", "Ni", "Ni", "Ni", "Ni", "Ni", "Ni", "Ni", "Ni", "Ni", "Ni", "Ni", "Ni", "Ni", "Ni", "Ni", "Ni", "Ni", "Ni", "Ni", "Ni", "Ni", "Ni", "Ni", "Ni", "Ni", "Ni", "Ni", "Ni", "Ni", "Ni", "Ni", "Ni", "Ni", "Ni", "Ni", "Ni", "Ni", "Ni", "Ni", "Ni"], "cell": [[7.378801, -2.4596, 0.0], [2.4596, 7.378801, 0.0], [0.0, 0.0, 17.910358]], "positions": [[7.438631, 2.476388, 14.48722], [2.403589, 2.469751, 14.48722], [2.464828, 4.874749, 14.48722], [4.92111, 2.47307, 14.270593], [7.377391, 0.07139, 14.48722], [8.626785, 3.713868, 16.164908], [3.702307, 3.686595, 16.164908], [6.139912, 1.259544, 16.164908], [1.215434, 1.232271, 16.164908], [8.61051, 1.24327, 16.226609], [7.38071, -2.446131, 0.010574], [7.368129, 0.004478, 0.010574], [7.371718, 2.485651, 0.010574], [2.470501, 2.460488, 0.010574], [2.474091, 4.941661, 0.010574], [1.215434, 1.232271, 1.766598], [8.61051, 1.24327, 1.704898], [8.626785, 3.713868, 1.766598], [3.702307, 3.686595, 1.766598], [6.139912, 1.259544, 1.766598], [2.403589, 2.469751, 3.444287], [2.464828, 4.874749, 3.444287], [7.38071, -2.446131, 3.660914], [7.377391, 0.07139, 3.444287], [7.438631, 2.476388, 3.444287], [2.744877, 5.714895, 12.399466], [7.097343, -0.768756, 12.399466], [6.598485, 2.756437, 12.399466], [8.61051, 1.24327, 12.616093], [3.243735, 2.189702, 12.399466], [6.907353, 1.003731, 10.721777], [1.471248, 1.999712, 10.721777], [8.370971, 2.946427, 10.721777], [2.934866, 3.942408, 10.721777], [7.38071, -2.446131, 10.660077], [8.61051, 1.24327, 8.965753], [3.184647, 2.222439, 8.965753], [2.71214, 5.655807, 8.965753], [7.13008, -0.709668, 8.965753], [6.657572, 2.7237, 8.965753], [2.934866, 3.942408, 7.209729], [4.92111, 2.47307, 7.27143], [6.907353, 1.003731, 7.209729], [1.471248, 1.999712, 7.209729], [8.370971, 2.946427, 7.209729], [7.097343, -0.768756, 5.532041], [6.598485, 2.756437, 5.532041], [8.61051, 1.24327, 5.315414], [3.243735, 2.189702, 5.532041], [2.744877, 5.714895, 5.532041], [2.51943, 0.016788, 14.48722], [7.322789, 4.929351, 14.48722], [4.924429, -0.044452, 14.48722], [7.38071, -2.446131, 14.270593], [4.917791, 4.990591, 14.48722], [3.707585, 1.254267, 16.164908], [6.161908, -1.232606, 16.164908], [3.680312, 6.178745, 16.164908], [6.134635, 3.691872, 16.164908], [3.69131, -1.216331, 16.226609], [4.92111, 2.47307, 0.010574], [4.908528, 4.923678, 0.010574], [2.452518, 0.026051, 0.010574], [7.389702, 4.920088, 0.010574], [4.933691, 0.022461, 0.010574], [6.134635, 3.691872, 1.766598], [3.69131, -1.216331, 1.704898], [3.707585, 1.254267, 1.766598], [6.161908, -1.232606, 1.766598], [3.680312, 6.178745, 1.766598], [7.322789, 4.929351, 3.444287], [4.924429, -0.044452, 3.444287], [4.92111, 2.47307, 3.660914], [4.917791, 4.990591, 3.444287], [2.51943, 0.016788, 3.444287], [5.204477, 0.795695, 12.399466], [4.637742, 4.150444, 12.399466], [1.679284, 0.296837, 12.399466], [3.69131, -1.216331, 12.616093], [8.162935, 4.649302, 12.399466], [4.447753, 5.922931, 10.721777], [6.390448, 4.459313, 10.721777], [3.451771, 0.486826, 10.721777], [5.394467, -0.976792, 10.721777], [4.92111, 2.47307, 10.660077], [3.69131, -1.216331, 8.965753], [8.103848, 4.68204, 8.965753], [5.17174, 0.736607, 8.965753], [4.670479, 4.209532, 8.965753], [1.738372, 0.264099, 8.965753], [5.394467, -0.976792, 7.209729], [7.38071, -2.446131, 7.27143], [4.447753, 5.922931, 7.209729], [6.390448, 4.459313, 7.209729], [3.451771, 0.486826, 7.209729], [4.637742, 4.150444, 5.532041], [1.679284, 0.296837, 5.532041], [3.69131, -1.216331, 5.315414], [8.162935, 4.649302, 5.532041], [5.204477, 0.795695, 5.532041]]}}, {"cell": "Σ5(100) twist boundary with one Cu", "site": "in place of one Ni, 0.0 Å from site 2, 12 neighbours at 2.54–2.57 Å and the next at 3.44", "energy_from_the_grain_eV": -0.176, "dft_version": "0.2.0", "k_mesh": [4, 4, 2], "energy_eV": -585305.040397957, "stress_GPa": [[1.6774, -0.0, -0.0], [-0.0, 1.6774, 0.0], [-0.0, 0.0, 0.1292]], "total_site_moment_bohr_magnetons": 80.66, "start_made_by": "relaxation in the learned potential PET-OMat", "start_angstrom": {"symbols": ["Ni", "Ni", "Ni", "Cu", "Ni", "Ni", "Ni", "Ni", "Ni", "Ni", "Ni", "Ni", "Ni", "Ni", "Ni", "Ni", "Ni", "Ni", "Ni", "Ni", "Ni", "Ni", "Ni", "Ni", "Ni", "Ni", "Ni", "Ni", "Ni", "Ni", "Ni", "Ni", "Ni", "Ni", "Ni", "Ni", "Ni", "Ni", "Ni", "Ni", "Ni", "Ni", "Ni", "Ni", "Ni", "Ni", "Ni", "Ni", "Ni", "Ni", "Ni", "Ni", "Ni", "Ni", "Ni", "Ni", "Ni", "Ni", "Ni", "Ni", "Ni", "Ni", "Ni", "Ni", "Ni", "Ni", "Ni", "Ni", "Ni", "Ni", "Ni", "Ni", "Ni", "Ni", "Ni", "Ni", "Ni", "Ni", "Ni", "Ni", "Ni", "Ni", "Ni", "Ni", "Ni", "Ni", "Ni", "Ni", "Ni", "Ni", "Ni", "Ni", "Ni", "Ni", "Ni", "Ni", "Ni", "Ni", "Ni", "Ni"], "cell": [[7.378801, -2.4596, 0.0], [2.4596, 7.378801, 0.0], [0.0, 0.0, 17.910358]], "positions": [[7.456168, 2.483353, 14.487225], [2.387486, 2.469723, 14.487225], [2.472106, 4.875145, 14.493318], [4.921827, 2.476538, 14.273393], [7.371547, 0.077932, 14.493318], [8.629386, 3.71642, 16.172778], [3.698959, 3.694304, 16.176961], [6.144695, 1.258773, 16.176961], [1.214267, 1.236656, 16.172778], [8.611227, 1.246738, 16.233808], [7.381427, -2.442662, 0.019221], [7.37079, 0.005956, 0.019812], [7.372442, 2.489387, 0.017719], [2.471212, 2.46369, 0.017719], [2.472865, 4.94712, 0.019812], [1.215559, 1.236466, 1.773885], [8.611227, 1.246738, 1.711907], [8.628094, 3.716611, 1.773885], [3.703114, 3.689836, 1.772201], [6.140539, 1.26324, 1.772201], [2.404519, 2.47337, 3.449864], [2.466236, 4.877891, 3.449974], [7.381427, -2.442662, 3.667854], [7.377417, 0.075186, 3.449974], [7.439135, 2.479707, 3.449864], [2.743451, 5.718102, 12.404169], [7.100203, -0.765025, 12.404169], [6.608437, 2.754687, 12.393911], [8.611227, 1.246738, 12.617709], [3.235218, 2.19839, 12.393911], [6.908914, 1.006295, 10.72437], [1.469524, 2.001528, 10.722455], [8.37413, 2.951549, 10.722455], [2.934739, 3.946781, 10.72437], [7.381427, -2.442662, 10.664157], [8.611227, 1.246738, 8.968247], [3.185552, 2.225497, 8.969874], [2.711552, 5.659414, 8.968737], [7.132101, -0.706338, 8.968737], [6.6581, 2.727579, 8.969874], [2.935373, 3.94575, 7.21391], [4.921827, 2.476538, 7.275709], [6.90828, 1.007327, 7.21391], [1.472549, 2.002981, 7.214028], [8.371105, 2.950095, 7.214028], [7.098509, -0.765148, 5.537003], [6.599044, 2.760231, 5.536788], [8.611227, 1.246738, 5.320581], [3.244611, 2.192845, 5.536788], [2.745145, 5.718225, 5.537003], [2.523221, 0.026817, 14.493318], [7.320433, 4.926259, 14.493318], [4.928643, -0.057803, 14.487225], [7.381427, -2.442662, 14.276881], [4.915012, 5.010879, 14.487225], [3.704063, 1.253671, 16.176961], [6.161708, -1.231021, 16.172778], [3.681946, 6.184098, 16.172778], [6.139592, 3.699406, 16.176961], [3.692027, -1.212862, 16.233808], [4.921827, 2.476538, 0.013414], [4.908978, 4.927153, 0.017719], [2.451244, 0.027576, 0.019812], [7.39241, 4.925501, 0.019812], [4.934675, 0.025923, 0.017719], [6.135125, 3.695251, 1.772201], [3.692027, -1.212862, 1.711907], [3.70853, 1.257826, 1.772201], [6.161899, -1.22973, 1.773885], [3.681755, 6.182806, 1.773885], [7.323179, 4.932129, 3.449974], [4.924996, -0.04077, 3.449864], [4.921827, 2.476538, 3.666578], [4.918658, 4.993846, 3.449864], [2.520475, 0.020947, 3.449974], [5.199975, 0.789929, 12.393911], [4.643678, 4.163147, 12.393911], [1.680262, 0.298163, 12.404169], [3.692027, -1.212862, 12.617709], [8.163391, 4.654913, 12.404169], [4.446817, 5.928841, 10.722455], [6.39207, 4.463625, 10.72437], [3.451583, 0.489451, 10.72437], [5.396838, -0.975765, 10.722455], [4.921827, 2.476538, 10.665474], [3.692027, -1.212862, 8.968247], [8.104704, 4.686814, 8.968737], [5.172868, 0.740265, 8.969874], [4.670786, 4.212812, 8.969874], [1.738951, 0.266263, 8.968737], [5.395384, -0.972739, 7.214028], [7.381427, -2.442662, 7.274636], [4.448271, 5.925816, 7.214028], [6.391038, 4.462991, 7.21391], [3.452615, 0.490085, 7.21391], [4.638134, 4.153754, 5.536788], [1.680139, 0.299857, 5.537003], [3.692027, -1.212862, 5.320581], [8.163514, 4.653219, 5.537003], [5.20552, 0.799323, 5.536788]]}, "relaxed_by_dft_angstrom": {"symbols": ["Ni", "Ni", "Ni", "Cu", "Ni", "Ni", "Ni", "Ni", "Ni", "Ni", "Ni", "Ni", "Ni", "Ni", "Ni", "Ni", "Ni", "Ni", "Ni", "Ni", "Ni", "Ni", "Ni", "Ni", "Ni", "Ni", "Ni", "Ni", "Ni", "Ni", "Ni", "Ni", "Ni", "Ni", "Ni", "Ni", "Ni", "Ni", "Ni", "Ni", "Ni", "Ni", "Ni", "Ni", "Ni", "Ni", "Ni", "Ni", "Ni", "Ni", "Ni", "Ni", "Ni", "Ni", "Ni", "Ni", "Ni", "Ni", "Ni", "Ni", "Ni", "Ni", "Ni", "Ni", "Ni", "Ni", "Ni", "Ni", "Ni", "Ni", "Ni", "Ni", "Ni", "Ni", "Ni", "Ni", "Ni", "Ni", "Ni", "Ni", "Ni", "Ni", "Ni", "Ni", "Ni", "Ni", "Ni", "Ni", "Ni", "Ni", "Ni", "Ni", "Ni", "Ni", "Ni", "Ni", "Ni", "Ni", "Ni", "Ni"], "cell": [[7.378801, -2.4596, 0.0], [2.4596, 7.378801, 0.0], [0.0, 0.0, 17.910358]], "positions": [[7.456168, 2.483353, 14.487225], [2.387486, 2.469723, 14.487225], [2.472106, 4.875144, 14.493318], [4.921827, 2.476538, 14.273393], [7.371548, 0.077932, 14.493318], [8.629386, 3.71642, 16.172778], [3.698959, 3.694303, 16.176961], [6.144695, 1.258773, 16.176961], [1.214267, 1.236657, 16.172778], [8.611227, 1.246738, 16.233808], [7.381427, -2.442662, 0.019221], [7.370789, 0.005956, 0.019812], [7.372442, 2.489387, 0.017719], [2.471212, 2.46369, 0.017719], [2.472864, 4.947121, 0.019812], [1.215559, 1.236466, 1.773885], [8.611227, 1.246738, 1.711907], [8.628095, 3.71661, 1.773885], [3.703114, 3.689836, 1.772201], [6.140539, 1.26324, 1.772201], [2.404519, 2.473369, 3.449864], [2.466236, 4.87789, 3.449974], [7.381427, -2.442662, 3.667854], [7.377418, 0.075186, 3.449974], [7.439135, 2.479707, 3.449864], [2.743451, 5.718102, 12.404169], [7.100202, -0.765026, 12.404169], [6.608436, 2.754687, 12.393911], [8.611227, 1.246738, 12.617709], [3.235218, 2.19839, 12.393911], [6.908914, 1.006295, 10.72437], [1.469524, 2.001528, 10.722455], [8.37413, 2.951549, 10.722455], [2.93474, 3.946781, 10.72437], [7.381427, -2.442662, 10.664157], [8.611227, 1.246738, 8.968247], [3.185553, 2.225497, 8.969874], [2.711552, 5.659414, 8.968737], [7.132102, -0.706338, 8.968737], [6.658101, 2.727579, 8.969874], [2.935374, 3.94575, 7.21391], [4.921827, 2.476538, 7.275709], [6.90828, 1.007327, 7.21391], [1.472549, 2.002981, 7.214028], [8.371105, 2.950095, 7.214028], [7.098508, -0.765149, 5.537003], [6.599043, 2.760231, 5.536788], [8.611227, 1.246738, 5.320581], [3.244611, 2.192845, 5.536788], [2.745145, 5.718225, 5.537003], [2.523221, 0.026817, 14.493318], [7.320433, 4.926259, 14.493318], [4.928642, -0.057803, 14.487225], [7.381427, -2.442662, 14.276881], [4.915012, 5.010879, 14.487225], [3.704062, 1.25367, 16.176961], [6.161708, -1.231021, 16.172778], [3.681945, 6.184098, 16.172778], [6.139592, 3.699406, 16.176961], [3.692027, -1.212862, 16.233808], [4.921827, 2.476538, 0.013414], [4.908978, 4.927153, 0.017719], [2.451244, 0.027576, 0.019812], [7.392409, 4.925501, 0.019812], [4.934675, 0.025923, 0.017719], [6.135125, 3.695251, 1.772201], [3.692027, -1.212862, 1.711907], [3.708529, 1.257826, 1.772201], [6.161899, -1.22973, 1.773885], [3.681755, 6.182806, 1.773885], [7.323179, 4.932129, 3.449974], [4.924996, -0.04077, 3.449864], [4.921827, 2.476538, 3.666578], [4.918658, 4.993846, 3.449864], [2.520475, 0.020947, 3.449974], [5.199975, 0.789929, 12.393911], [4.643678, 4.163147, 12.393911], [1.680263, 0.298163, 12.404169], [3.692027, -1.212862, 12.617709], [8.163391, 4.654914, 12.404169], [4.446816, 5.928841, 10.722455], [6.39207, 4.463625, 10.72437], [3.451584, 0.489451, 10.72437], [5.396837, -0.975765, 10.722455], [4.921827, 2.476538, 10.665474], [3.692027, -1.212862, 8.968247], [8.104703, 4.686813, 8.968737], [5.172868, 0.740264, 8.969874], [4.670786, 4.212812, 8.969874], [1.738951, 0.266263, 8.968737], [5.395384, -0.97274, 7.214028], [7.381427, -2.442662, 7.274636], [4.44827, 5.925816, 7.214028], [6.391038, 4.462991, 7.21391], [3.452615, 0.490085, 7.21391], [4.638134, 4.153754, 5.536788], [1.68014, 0.299857, 5.537003], [3.692027, -1.212862, 5.320581], [8.163514, 4.65322, 5.537003], [5.20552, 0.799322, 5.536788]]}}, {"cell": "Σ5(100) twist boundary with one Cu", "site": "in place of one Ni, 0.1 Å from site 1, with like sites only 2.27 Å apart, 10 neighbours at 2.30–2.56 Å and the next at 3.04", "energy_from_the_grain_eV": -0.106, "dft_version": "0.2.0", "k_mesh": [4, 4, 2], "energy_eV": -585304.9703477636, "stress_GPa": [[1.7165, -0.0251, -0.094], [-0.0251, 1.6528, -0.1075], [-0.094, -0.1075, 0.0926]], "total_site_moment_bohr_magnetons": 80.68, "start_made_by": "relaxation in the learned potential PET-OMat", "start_angstrom": {"symbols": ["Ni", "Ni", "Ni", "Ni", "Ni", "Ni", "Ni", "Ni", "Ni", "Ni", "Ni", "Ni", "Ni", "Ni", "Ni", "Ni", "Ni", "Ni", "Ni", "Ni", "Ni", "Ni", "Ni", "Ni", "Ni", "Ni", "Cu", "Ni", "Ni", "Ni", "Ni", "Ni", "Ni", "Ni", "Ni", "Ni", "Ni", "Ni", "Ni", "Ni", "Ni", "Ni", "Ni", "Ni", "Ni", "Ni", "Ni", "Ni", "Ni", "Ni", "Ni", "Ni", "Ni", "Ni", "Ni", "Ni", "Ni", "Ni", "Ni", "Ni", "Ni", "Ni", "Ni", "Ni", "Ni", "Ni", "Ni", "Ni", "Ni", "Ni", "Ni", "Ni", "Ni", "Ni", "Ni", "Ni", "Ni", "Ni", "Ni", "Ni", "Ni", "Ni", "Ni", "Ni", "Ni", "Ni", "Ni", "Ni", "Ni", "Ni", "Ni", "Ni", "Ni", "Ni", "Ni", "Ni", "Ni", "Ni", "Ni", "Ni"], "cell": [[7.378801, -2.4596, 0.0], [2.4596, 7.378801, 0.0], [0.0, 0.0, 17.910358]], "positions": [[7.459237, 2.50671, 14.478794], [2.42514, 2.489029, 14.500214], [2.485658, 4.885628, 14.494751], [4.932153, 2.484351, 14.276116], [7.412845, 0.097087, 14.530363], [8.64511, 3.730229, 16.174661], [3.724488, 3.703002, 16.173264], [6.159062, 1.28387, 16.171908], [1.240228, 1.245276, 16.175029], [8.633082, 1.268434, 16.23933], [7.40175, -2.430237, 0.017791], [7.388149, 0.022986, 0.016532], [7.389206, 2.504673, 0.018846], [2.490563, 2.476894, 0.018071], [2.494274, 4.959127, 0.018516], [1.233936, 1.247735, 1.772428], [8.62684, 1.261712, 1.710257], [8.644799, 3.729748, 1.772052], [3.721461, 3.703374, 1.770705], [6.158668, 1.275983, 1.774955], [2.420711, 2.490089, 3.441824], [2.483164, 4.887819, 3.448376], [7.390382, -2.437361, 3.664624], [7.396278, 0.084127, 3.448668], [7.456107, 2.496329, 3.456766], [2.731447, 5.709983, 12.398388], [7.054021, -0.777794, 12.443129], [6.57624, 2.722871, 12.393689], [8.612741, 1.250242, 12.621342], [3.217494, 2.184634, 12.400033], [6.884612, 0.993622, 10.715898], [1.455416, 1.991656, 10.722346], [8.354503, 2.930513, 10.719081], [2.919016, 3.935025, 10.722368], [7.358987, -2.459487, 10.661968], [8.592337, 1.230503, 8.967744], [3.167851, 2.214267, 8.962731], [2.69531, 5.64592, 8.966575], [7.112098, -0.721001, 8.972942], [6.638851, 2.715531, 8.96565], [2.918224, 3.935331, 7.212239], [4.901352, 2.465884, 7.274356], [6.891072, 0.993137, 7.213687], [1.452847, 1.990689, 7.209711], [8.353937, 2.9367, 7.21414], [7.076457, -0.774136, 5.527221], [6.582838, 2.743374, 5.537974], [8.603484, 1.239697, 5.319568], [3.227309, 2.17865, 5.534356], [2.726216, 5.710349, 5.542118], [2.542752, 0.038046, 14.484184], [7.347089, 4.960733, 14.503533], [4.955315, -0.025309, 14.490864], [7.399627, -2.452056, 14.295083], [4.938344, 5.005543, 14.488525], [3.728498, 1.270464, 16.171357], [6.18359, -1.214313, 16.176943], [3.703419, 6.192423, 16.171273], [6.15445, 3.711529, 16.168303], [3.710438, -1.194858, 16.231304], [4.94191, 2.491002, 0.01715], [4.928595, 4.941962, 0.016653], [2.47249, 0.042087, 0.018515], [7.407021, 4.937715, 0.017073], [4.953005, 0.041017, 0.017273], [6.152166, 3.707522, 1.773953], [3.708197, -1.198228, 1.711425], [3.726233, 1.269985, 1.772287], [6.180896, -1.216155, 1.769222], [3.699808, 6.195263, 1.77529], [7.340654, 4.949105, 3.441738], [4.944376, -0.032731, 3.449293], [4.930032, 2.481379, 3.665844], [4.935947, 5.004299, 3.45044], [2.538038, 0.037847, 3.456675], [5.155223, 0.799575, 12.389683], [4.623576, 4.142539, 12.408019], [1.67409, 0.27365, 12.398315], [3.693465, -1.225326, 12.617718], [8.131886, 4.599591, 12.412175], [4.43381, 5.912585, 10.723271], [6.373128, 4.442836, 10.725551], [3.43064, 0.47892, 10.716532], [5.36602, -0.994445, 10.714931], [4.896719, 2.466537, 10.655921], [3.669234, -1.228142, 8.964258], [8.085458, 4.672086, 8.967965], [5.154331, 0.725297, 8.966896], [4.653113, 4.201737, 8.966027], [1.717137, 0.256676, 8.968783], [5.378237, -0.986817, 7.212561], [7.361813, -2.452218, 7.273612], [4.432888, 5.914878, 7.211937], [6.373863, 4.448452, 7.210044], [3.433747, 0.477558, 7.213681], [4.619282, 4.145006, 5.528735], [1.66289, 0.286002, 5.536186], [3.685453, -1.219755, 5.320332], [8.147011, 4.636323, 5.533542], [5.184848, 0.791226, 5.542759]]}, "relaxed_by_dft_angstrom": {"symbols": ["Ni", "Ni", "Ni", "Ni", "Ni", "Ni", "Ni", "Ni", "Ni", "Ni", "Ni", "Ni", "Ni", "Ni", "Ni", "Ni", "Ni", "Ni", "Ni", "Ni", "Ni", "Ni", "Ni", "Ni", "Ni", "Ni", "Cu", "Ni", "Ni", "Ni", "Ni", "Ni", "Ni", "Ni", "Ni", "Ni", "Ni", "Ni", "Ni", "Ni", "Ni", "Ni", "Ni", "Ni", "Ni", "Ni", "Ni", "Ni", "Ni", "Ni", "Ni", "Ni", "Ni", "Ni", "Ni", "Ni", "Ni", "Ni", "Ni", "Ni", "Ni", "Ni", "Ni", "Ni", "Ni", "Ni", "Ni", "Ni", "Ni", "Ni", "Ni", "Ni", "Ni", "Ni", "Ni", "Ni", "Ni", "Ni", "Ni", "Ni", "Ni", "Ni", "Ni", "Ni", "Ni", "Ni", "Ni", "Ni", "Ni", "Ni", "Ni", "Ni", "Ni", "Ni", "Ni", "Ni", "Ni", "Ni", "Ni", "Ni"], "cell": [[7.378801, -2.4596, 0.0], [2.4596, 7.378801, 0.0], [0.0, 0.0, 17.910358]], "positions": [[7.46463, 2.514559, 14.474882], [2.425482, 2.491553, 14.500005], [2.491903, 4.886933, 14.49506], [4.934775, 2.488823, 14.277967], [7.409373, 0.100228, 14.529501], [8.647784, 3.732392, 16.173635], [3.726485, 3.704167, 16.173541], [6.159762, 1.286863, 16.170307], [1.240589, 1.249413, 16.172973], [8.633869, 1.271051, 16.235542], [7.404172, -2.427872, 0.017681], [7.390052, 0.025292, 0.016256], [7.391206, 2.505398, 0.017827], [2.491568, 2.47922, 0.01789], [2.4958, 4.961758, 0.017182], [1.236034, 1.249738, 1.772529], [8.628867, 1.265015, 1.710194], [8.647269, 3.731248, 1.77239], [3.723274, 3.705097, 1.769572], [6.160933, 1.277643, 1.77555], [2.423169, 2.493765, 3.440583], [2.488037, 4.888422, 3.448937], [7.392347, -2.436966, 3.664435], [7.399614, 0.085683, 3.449103], [7.459762, 2.500224, 3.458491], [2.726044, 5.712732, 12.397698], [7.055563, -0.78147, 12.437531], [6.572653, 2.71972, 12.391454], [8.612231, 1.2469, 12.61878], [3.21789, 2.175187, 12.401267], [6.88252, 0.991014, 10.712989], [1.457876, 1.986941, 10.72123], [8.352871, 2.929253, 10.71869], [2.91571, 3.932948, 10.723926], [7.357447, -2.461719, 10.659934], [8.590459, 1.227426, 8.967744], [3.167121, 2.213384, 8.962954], [2.692739, 5.64243, 8.967258], [7.110664, -0.722619, 8.973317], [6.636613, 2.714047, 8.967681], [2.915459, 3.933229, 7.211049], [4.898035, 2.464089, 7.273832], [6.89001, 0.991305, 7.213626], [1.451728, 1.98785, 7.20876], [8.351606, 2.934757, 7.215692], [7.073817, -0.776293, 5.525062], [6.580896, 2.739886, 5.538588], [8.602257, 1.238241, 5.320049], [3.225298, 2.172557, 5.532572], [2.722318, 5.709006, 5.543759], [2.543704, 0.041422, 14.485012], [7.353654, 4.968474, 14.507859], [4.956762, -0.021478, 14.496254], [7.400088, -2.446011, 14.295779], [4.944432, 5.008701, 14.488454], [3.728987, 1.273683, 16.172207], [6.184988, -1.212756, 16.179418], [3.705591, 6.19509, 16.170234], [6.15698, 3.714303, 16.168639], [3.71171, -1.190535, 16.233881], [4.944329, 2.493918, 0.017227], [4.929471, 4.94422, 0.016407], [2.473291, 0.044329, 0.019133], [7.40873, 4.938416, 0.017914], [4.955237, 0.043841, 0.018083], [6.154705, 3.70902, 1.77383], [3.710123, -1.195206, 1.711034], [3.728289, 1.272141, 1.771988], [6.183183, -1.214985, 1.76862], [3.701614, 6.197, 1.776446], [7.342636, 4.952989, 3.441025], [4.947745, -0.030647, 3.44845], [4.932514, 2.482325, 3.66497], [4.939818, 5.005425, 3.450092], [2.541077, 0.041539, 3.458832], [5.162101, 0.793702, 12.394313], [4.614926, 4.139346, 12.412023], [1.672214, 0.267814, 12.399147], [3.689449, -1.22573, 12.616071], [8.123767, 4.596669, 12.414323], [4.430781, 5.911019, 10.722811], [6.370609, 4.441113, 10.726533], [3.431017, 0.475906, 10.717347], [5.360782, -0.997728, 10.713573], [4.892575, 2.463501, 10.656273], [3.665364, -1.23091, 8.964962], [8.083204, 4.671395, 8.968532], [5.15347, 0.723164, 8.965496], [4.650756, 4.199259, 8.9654], [1.715691, 0.254336, 8.967167], [5.376134, -0.988568, 7.212143], [7.358134, -2.454086, 7.274502], [4.431114, 5.91169, 7.212699], [6.371921, 4.445699, 7.20947], [3.432264, 0.475214, 7.214977], [4.615096, 4.142615, 5.52573], [1.660307, 0.28086, 5.537448], [3.683611, -1.221035, 5.320327], [8.144073, 4.632274, 5.53347], [5.18311, 0.788626, 5.54373]]}}, {"cell": "Σ5(100) twist boundary with one Cu", "site": "in place of one Ni, 0.0 Å from site 3, with like sites only 2.43 Å apart, 12 neighbours at 2.42–2.57 Å and the next at 3.42", "energy_from_the_grain_eV": -0.003, "dft_version": "0.2.0", "k_mesh": [4, 4, 2], "energy_eV": -585304.8674491992, "stress_GPa": [[1.6675, -0.0051, 0.0196], [-0.0051, 1.7069, 0.0211], [0.0196, 0.0211, 0.1171]], "total_site_moment_bohr_magnetons": 80.59, "start_made_by": "relaxation in the learned potential PET-OMat", "start_angstrom": {"symbols": ["Ni", "Ni", "Ni", "Ni", "Ni", "Ni", "Ni", "Ni", "Ni", "Ni", "Ni", "Ni", "Ni", "Ni", "Ni", "Ni", "Ni", "Ni", "Ni", "Ni", "Ni", "Ni", "Ni", "Ni", "Ni", "Ni", "Ni", "Ni", "Ni", "Ni", "Ni", "Ni", "Ni", "Ni", "Ni", "Ni", "Ni", "Ni", "Ni", "Ni", "Ni", "Ni", "Ni", "Ni", "Ni", "Ni", "Ni", "Ni", "Ni", "Ni", "Ni", "Ni", "Ni", "Ni", "Ni", "Ni", "Ni", "Ni", "Ni", "Ni", "Ni", "Ni", "Ni", "Ni", "Ni", "Ni", "Ni", "Ni", "Ni", "Ni", "Ni", "Ni", "Ni", "Ni", "Ni", "Ni", "Ni", "Ni", "Ni", "Ni", "Ni", "Ni", "Cu", "Ni", "Ni", "Ni", "Ni", "Ni", "Ni", "Ni", "Ni", "Ni", "Ni", "Ni", "Ni", "Ni", "Ni", "Ni", "Ni", "Ni"], "cell": [[7.378801, -2.4596, 0.0], [2.4596, 7.378801, 0.0], [0.0, 0.0, 17.910358]], "positions": [[7.435577, 2.474317, 14.495169], [2.398689, 2.465835, 14.497153], [2.463614, 4.871738, 14.491808], [4.919711, 2.475381, 14.280322], [7.37298, 0.07194, 14.493744], [8.626507, 3.713601, 16.1697], [3.700782, 3.686234, 16.172209], [6.138562, 1.259287, 16.17273], [1.213099, 1.231166, 16.17211], [8.608604, 1.242716, 16.233013], [7.379788, -2.44676, 0.016233], [7.367055, 0.004193, 0.016583], [7.371638, 2.48593, 0.01658], [2.469518, 2.460248, 0.016018], [2.472996, 4.941801, 0.01613], [1.215182, 1.232311, 1.771221], [8.610466, 1.243231, 1.709404], [8.626359, 3.713919, 1.772034], [3.701443, 3.686502, 1.771408], [6.139381, 1.259624, 1.771213], [2.403904, 2.469381, 3.448726], [2.464569, 4.874745, 3.448483], [7.380471, -2.444808, 3.665023], [7.377859, 0.071859, 3.446416], [7.437625, 2.475939, 3.446756], [2.74349, 5.716672, 12.405312], [7.100679, -0.761255, 12.403854], [6.603545, 2.774573, 12.406563], [8.606786, 1.248249, 12.623406], [3.245572, 2.207479, 12.415071], [6.903086, 1.014702, 10.725319], [1.466672, 2.011661, 10.728459], [8.373472, 2.954169, 10.72555], [2.934353, 3.940536, 10.726932], [7.392507, -2.441879, 10.663557], [8.610532, 1.250593, 8.968461], [3.185453, 2.236268, 8.962094], [2.713179, 5.659977, 8.967166], [7.133494, -0.702304, 8.967382], [6.660619, 2.73439, 8.968006], [2.935618, 3.952367, 7.209868], [4.923375, 2.480521, 7.273502], [6.91264, 1.011938, 7.208886], [1.473357, 2.00755, 7.211695], [8.372261, 2.953367, 7.210999], [7.098852, -0.762167, 5.534301], [6.599383, 2.766308, 5.532766], [8.609755, 1.248261, 5.317869], [3.244781, 2.196607, 5.536742], [2.746663, 5.720229, 5.533296], [2.519781, 0.014382, 14.495726], [7.32347, 4.926251, 14.493343], [4.920309, -0.043917, 14.495454], [7.379005, -2.446624, 14.279491], [4.916636, 4.98837, 14.495533], [3.706247, 1.253634, 16.172327], [6.160553, -1.233089, 16.171326], [3.67963, 6.177515, 16.170793], [6.133875, 3.691283, 16.173092], [3.690711, -1.218661, 16.233449], [4.92008, 2.472614, 0.0169], [4.907636, 4.923415, 0.016931], [2.451795, 0.025598, 0.01598], [7.389532, 4.919815, 0.016728], [4.932938, 0.021837, 0.016411], [6.134123, 3.692225, 1.770942], [3.691068, -1.215715, 1.709746], [3.707066, 1.254038, 1.771733], [6.161144, -1.232773, 1.771808], [3.679561, 6.179272, 1.771609], [7.322086, 4.928935, 3.448966], [4.924704, -0.043567, 3.449384], [4.920213, 2.475038, 3.664557], [4.917813, 4.991456, 3.446744], [2.519088, 0.016586, 3.448401], [5.224467, 0.811475, 12.419784], [4.640629, 4.160049, 12.402948], [1.668894, 0.303873, 12.418639], [3.697357, -1.220958, 12.634139], [8.169857, 4.659538, 12.403445], [4.438154, 5.919778, 10.724713], [6.395354, 4.477335, 10.72591], [3.456222, 0.486311, 10.728398], [5.411937, -0.974692, 10.724955], [4.931088, 2.489504, 10.664967], [3.696227, -1.217322, 8.959941], [8.109547, 4.689252, 8.968596], [5.182618, 0.74708, 8.960191], [4.672302, 4.216819, 8.968278], [1.732613, 0.269536, 8.957058], [5.396541, -0.969187, 7.211557], [7.379536, -2.440299, 7.270851], [4.449735, 5.929248, 7.21113], [6.392964, 4.463842, 7.210852], [3.454017, 0.494291, 7.216958], [4.638225, 4.156259, 5.534111], [1.681278, 0.303894, 5.535542], [3.692217, -1.210942, 5.319415], [8.165797, 4.6573, 5.535605], [5.205542, 0.802772, 5.535158]]}, "relaxed_by_dft_angstrom": {"symbols": ["Ni", "Ni", "Ni", "Ni", "Ni", "Ni", "Ni", "Ni", "Ni", "Ni", "Ni", "Ni", "Ni", "Ni", "Ni", "Ni", "Ni", "Ni", "Ni", "Ni", "Ni", "Ni", "Ni", "Ni", "Ni", "Ni", "Ni", "Ni", "Ni", "Ni", "Ni", "Ni", "Ni", "Ni", "Ni", "Ni", "Ni", "Ni", "Ni", "Ni", "Ni", "Ni", "Ni", "Ni", "Ni", "Ni", "Ni", "Ni", "Ni", "Ni", "Ni", "Ni", "Ni", "Ni", "Ni", "Ni", "Ni", "Ni", "Ni", "Ni", "Ni", "Ni", "Ni", "Ni", "Ni", "Ni", "Ni", "Ni", "Ni", "Ni", "Ni", "Ni", "Ni", "Ni", "Ni", "Ni", "Ni", "Ni", "Ni", "Ni", "Ni", "Ni", "Cu", "Ni", "Ni", "Ni", "Ni", "Ni", "Ni", "Ni", "Ni", "Ni", "Ni", "Ni", "Ni", "Ni", "Ni", "Ni", "Ni", "Ni"], "cell": [[7.378801, -2.4596, 0.0], [2.4596, 7.378801, 0.0], [0.0, 0.0, 17.910358]], "positions": [[7.435577, 2.474317, 14.495169], [2.398689, 2.465835, 14.497153], [2.463614, 4.871738, 14.491808], [4.919711, 2.475381, 14.280322], [7.37298, 0.07194, 14.493744], [8.626507, 3.713601, 16.1697], [3.700782, 3.686234, 16.172209], [6.138562, 1.259287, 16.17273], [1.213099, 1.231166, 16.17211], [8.608604, 1.242716, 16.233013], [7.379788, -2.44676, 0.016233], [7.367055, 0.004193, 0.016583], [7.371638, 2.48593, 0.01658], [2.469518, 2.460248, 0.016018], [2.472996, 4.941801, 0.01613], [1.215182, 1.232311, 1.771221], [8.610466, 1.243231, 1.709404], [8.626359, 3.713919, 1.772034], [3.701443, 3.686502, 1.771408], [6.139381, 1.259624, 1.771213], [2.403904, 2.469381, 3.448726], [2.464569, 4.874745, 3.448483], [7.380471, -2.444808, 3.665023], [7.377859, 0.071859, 3.446416], [7.437625, 2.475939, 3.446756], [2.74349, 5.716672, 12.405312], [7.100679, -0.761255, 12.403854], [6.603545, 2.774573, 12.406563], [8.606786, 1.248249, 12.623406], [3.245572, 2.207479, 12.415071], [6.903086, 1.014702, 10.725319], [1.466672, 2.011661, 10.728459], [8.373472, 2.954169, 10.72555], [2.934353, 3.940536, 10.726932], [7.392507, -2.441879, 10.663557], [8.610532, 1.250593, 8.968461], [3.185453, 2.236268, 8.962094], [2.713179, 5.659977, 8.967166], [7.133494, -0.702304, 8.967382], [6.660619, 2.73439, 8.968006], [2.935618, 3.952367, 7.209868], [4.923375, 2.480521, 7.273502], [6.91264, 1.011938, 7.208886], [1.473357, 2.00755, 7.211695], [8.372261, 2.953367, 7.210999], [7.098852, -0.762167, 5.534301], [6.599383, 2.766308, 5.532766], [8.609755, 1.248261, 5.317869], [3.244781, 2.196607, 5.536742], [2.746663, 5.720229, 5.533296], [2.519781, 0.014382, 14.495726], [7.32347, 4.926251, 14.493343], [4.920309, -0.043917, 14.495454], [7.379005, -2.446624, 14.279491], [4.916636, 4.98837, 14.495533], [3.706247, 1.253634, 16.172327], [6.160553, -1.233089, 16.171326], [3.67963, 6.177515, 16.170793], [6.133875, 3.691283, 16.173092], [3.690711, -1.218661, 16.233449], [4.92008, 2.472614, 0.0169], [4.907636, 4.923415, 0.016931], [2.451795, 0.025598, 0.01598], [7.389532, 4.919815, 0.016728], [4.932938, 0.021837, 0.016411], [6.134123, 3.692225, 1.770942], [3.691068, -1.215715, 1.709746], [3.707066, 1.254038, 1.771733], [6.161144, -1.232773, 1.771808], [3.679561, 6.179272, 1.771609], [7.322086, 4.928935, 3.448966], [4.924704, -0.043567, 3.449384], [4.920213, 2.475038, 3.664557], [4.917813, 4.991456, 3.446744], [2.519088, 0.016586, 3.448401], [5.224467, 0.811475, 12.419784], [4.640629, 4.160049, 12.402948], [1.668894, 0.303873, 12.418639], [3.697357, -1.220958, 12.634139], [8.169857, 4.659538, 12.403445], [4.438154, 5.919778, 10.724713], [6.395354, 4.477335, 10.72591], [3.456222, 0.486311, 10.728398], [5.411937, -0.974692, 10.724955], [4.931088, 2.489504, 10.664967], [3.696227, -1.217322, 8.959941], [8.109547, 4.689252, 8.968596], [5.182618, 0.74708, 8.960191], [4.672302, 4.216819, 8.968278], [1.732613, 0.269536, 8.957058], [5.396541, -0.969187, 7.211557], [7.379536, -2.440299, 7.270851], [4.449735, 5.929248, 7.21113], [6.392964, 4.463842, 7.210852], [3.454017, 0.494291, 7.216958], [4.638225, 4.156259, 5.534111], [1.681278, 0.303894, 5.535542], [3.692217, -1.210942, 5.319415], [8.165797, 4.6573, 5.535605], [5.205542, 0.802772, 5.535158]]}}], "run_times": ["r²SCAN equation of state in the DFT code (1 atoms): 30 s on 16 vCPUs (AMD EPYC).", "vibrations with the learned potential PET-OMat (108 atoms): 71 s on 16 vCPUs (AMD EPYC).", "search for sites, and vibrations, with the learned potential PET-OMat, 4 runs (88 to 108 atoms): 72 to 174 s each on 16 vCPUs (AMD EPYC, Intel Xeon).", "r²SCAN relaxation, 4 runs (100 to 108 atoms): 260 to 645 s each on 16 vCPUs (AMD EPYC).", "search for the boundary's structure with the learned potential PET-OMat, 3 runs (88 to 100 atoms): 43 to 80 s each on 16 vCPUs (AMD EPYC, Intel Xeon).", "r²SCAN relaxation, 10 runs (88 to 100 atoms): 182 to 3,378 s each on 60 vCPUs (AMD EPYC, Intel Xeon)."]}